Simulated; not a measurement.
{"series": "N atoms in place of O in amorphous In–Ga oxide (In:Ga = 1:1)", "what_changes": "the site, named by the metals about the O that was taken out", "about": "These values are gathered from the members' own records, and the series may have further members that aren't given here. A pair of members is compared in the methods that have both. The methods disagree on it if two put it in opposite orders, each by more than any stated margin, and it's otherwise too close to tell if one is within that margin. Signs are counted likewise. A percentage is null where the mean size is within the margin. Agreement between methods doesn't show that they're right.", "quantities": [{"quantity": "the level (+1/−1) from the conduction edge, in eV", "methods_and_checks": ["Plane-wave PAW DFT in our DFT code, in periodic amorphous cells of about 72 metal atoms that a learned potential quenched and r²SCAN relaxed. r²SCAN found the structures, and the hybrids are single points there. DD-PBE0 has 1/ε∞ of exact exchange, and HISS is a double range-separated hybrid. Each site is an O that was chosen at random, apart from its cell's others. \"HSE06, relaxed\" is no single point, but has each structure converged again in HSE06. At each charge DFT relaxed starting structures about the site. Where a first round of those gave a form of the wanted sort, with an even number of electrons, a learned potential proposed more. The lowest form of that sort was taken, which needn't be the lowest in the cell. Where hops were searched, it then settled, step by step, into any lower minimum that it reaches with its charge kept, either over less than 0.2 eV or, if that minimum is no hop away, by a way no higher than its lowest hop. The film wasn't annealed about it. At −1 it's the ion N³⁻ at the chosen O's site, or within 2.5 Å of it. At 0 that N has one hole, and at +1 it's bonded to a neighbouring O, wherever the two then lie. A lone N with two holes, or one that is bonded to several O, wasn't searched. A single hole counts as trapped if two atoms have at least 0.45 of its spin in r²SCAN, by Hirshfeld's moments. r²SCAN tends to spread a hole, and to distort the film too little about it. It may find none where a hybrid would, and the hybrids' single points may bind one too weakly. That, or a missed form, would make the correlation energy U too low. A formation energy has the Fermi level at the same method's conduction edge, counts N from ½N₂ and O from ½O₂ at rest, and has Kumagai and Oba's correction for a charge's images. A level (q/q′) is the Fermi level at which those charges' lowest forms tie. Unless they say otherwise, levels are counted from the same method's conduction edge in the perfect cell, with its atoms at rest, so a positive one is in the band. The valence edge is that cell's highest filled level, and a level under it means that the holes would rather be in the band. Two charges' forms may lie at different places, and what is calculated from both then includes the energy of that move. A site that has no such form, as one that traps nothing, has no value. At 30 sites of ten such defects in three compositions, r²SCAN's search was repeated with up to twice the starts and other random shakes. Of their 55 forms, 51 kept their energy within 0.05 eV. The other four differed by 0.3 to 0.5 eV (20 to 35% of r²SCAN's mean gap), two each way, so a search can miss a lower form. In cells four times as large, relaxed again in r²SCAN at the lower cutoff and with no new search, 55 formation energies moved by 0.13 eV, and 39 levels by 0.12 (root mean squares; both about 9% of that gap). Those of charged added O, of two holes and of two trapped electrons moved by up to 0.5. At the same structures, 16 r²SCAN levels differed in VASP by 0.04 eV, and 47 formation energies by 0.08 (root mean squares; 3 and 6% of that gap). From each method's conduction edge, 27 two-electron levels of added O, and of N, F or Cl in an O's place, lay on average 0.60 eV higher in r²SCAN than in the RPA with G₀W₀'s edge, and 0.42 higher in HSE06 (20 and 14% of G₀W₀'s gap). DD-PBE0's and HISS's differed from the RPA's by 2 and 4% of it (root mean squares). No energy or level of this defect in an amorphous film was compared with a measurement, so those and their trends with composition are unchecked. In crystals, the enthalpies of making Zn₃N₂, GaN and InN from their metals' oxides and N₂, with O₂ given off, were compared with measured ones, at 298 K and with r²SCAN's harmonic modes. HSE06's were 8% too low (0.39 eV for each N; a root mean square), which misses our bar of 0.2 eV, DD-PBE0's 8%, r²SCAN's 6% and HISS's 3%. HSE06's changes between metals were off by 22% of the measured changes, within our bar of 50%. In crystalline ZnO, the (0/−1) level's depth under the conduction edge was compared with a measured optical threshold. HSE06's was 45% too shallow (0.95 eV), which misses our bar of 0.3 eV, r²SCAN's 72%, DD-PBE0's 30% and HISS's 27%, though a threshold can overstate a level's depth. There HSE06 puts most of the neutral form's hole on N, as is observed. The level's change between oxides is unchecked. HSE06's gap of amorphous InGaZnO₄ is 21% under measured ones, and DD-PBE0's and HISS's are 8 to 9% over."], "members": [{"member": "cell 1, site 124 (InGa2)", "note": "Its charges' forms lie 2.1 Å apart.", "r²SCAN": -0.66, "HSE06": -0.72, "DD-PBE0": -1.09, "HISS": -1.0, "HSE06, relaxed": -0.76}, {"member": "cell 1, site 140 (InGa2)", "r²SCAN": -0.27, "HSE06": -0.43, "DD-PBE0": -0.83, "HISS": -0.85, "HSE06, relaxed": -0.45}, {"member": "cell 2, site 133 (InGa2)", "r²SCAN": -0.63, "HSE06": -0.65, "DD-PBE0": -1.02, "HISS": -0.82, "HSE06, relaxed": -0.71}, {"member": "cell 2, site 170 (In2Ga)", "r²SCAN": -0.61, "HSE06": -0.78, "DD-PBE0": -1.18, "HISS": -1.15, "HSE06, relaxed": -0.84}, {"member": "cell 3, site 111 (InGa2)", "r²SCAN": -0.24, "HSE06": -0.36, "DD-PBE0": -0.77, "HISS": -0.82, "HSE06, relaxed": -0.41}, {"member": "cell 3, site 149 (InGa3)", "r²SCAN": -0.75, "HSE06": -0.93, "DD-PBE0": -1.33, "HISS": -1.32, "HSE06, relaxed": -0.98}, {"member": "cell 4, site 131 (In2Ga)", "r²SCAN": -0.88, "HSE06": -1.15, "DD-PBE0": -1.58, "HISS": -1.69, "HSE06, relaxed": -1.17}, {"member": "cell 4, site 163 (In3)", "r²SCAN": -0.16, "HSE06": -0.37, "DD-PBE0": -0.78, "HISS": -0.8, "HSE06, relaxed": -0.4}, {"member": "cell 5, site 122 (In2Ga2)", "r²SCAN": -0.63, "HSE06": -0.8, "DD-PBE0": -1.22, "HISS": -1.28, "HSE06, relaxed": -0.83}, {"member": "cell 5, site 125 (InGa2)", "r²SCAN": -1.12, "HSE06": -1.3, "DD-PBE0": -1.71, "HISS": -1.73, "HSE06, relaxed": -1.34}, {"member": "cell 6, site 76 (InGa2)", "r²SCAN": -0.51, "HSE06": -0.61, "DD-PBE0": -1.01, "HISS": -0.97, "HSE06, relaxed": -0.65}, {"member": "cell 6, site 79 (In3Ga)", "r²SCAN": -1.3, "HSE06": -1.47, "DD-PBE0": -1.88, "HISS": -1.91, "HSE06, relaxed": -1.5}, {"member": "cell 7, site 116 (Ga3)", "r²SCAN": -0.33, "HSE06": -0.45, "DD-PBE0": -0.85, "HISS": -0.81, "HSE06, relaxed": -0.49}, {"member": "cell 7, site 87 (InGa2)", "r²SCAN": -0.58, "HSE06": -0.74, "DD-PBE0": -1.16, "HISS": -1.17, "HSE06, relaxed": -0.76}, {"member": "cell 8, site 169 (In2Ga2)", "r²SCAN": 0.0, "HSE06": -0.14, "DD-PBE0": -0.53, "HISS": -0.45, "HSE06, relaxed": -0.17}, {"member": "cell 8, site 73 (In2Ga)", "r²SCAN": -0.65, "HSE06": -0.79, "DD-PBE0": -1.18, "HISS": -1.15, "HSE06, relaxed": -0.82}], "agreement": {"margin": 0.05, "all methods": {"on_each_member's_sign": {"agree": 15, "disagree": 0, "too_close_to_tell": 1}, "on_each_pair's_order": {"agree": 91, "disagree": 2, "too_close_to_tell": 27}}, "HSE06 against r²SCAN": {"on_each_member's_sign": {"agree": 15, "disagree": 0, "too_close_to_tell": 1}, "on_each_pair's_order": {"agree": 101, "disagree": 0, "too_close_to_tell": 19}, "mean_difference": -0.148, "mean_absolute_difference_as_percent_of_the_mean_size": 25.4, "mean_absolute_difference_in_changes_between_members_as_percent_of_their_mean_size": 16.6}, "DD-PBE0 against r²SCAN": {"on_each_member's_sign": {"agree": 15, "disagree": 0, "too_close_to_tell": 1}, "on_each_pair's_order": {"agree": 100, "disagree": 1, "too_close_to_tell": 19}, "mean_difference": -0.55, "mean_absolute_difference_as_percent_of_the_mean_size": 94.4, "mean_absolute_difference_in_changes_between_members_as_percent_of_their_mean_size": 20.4}, "HISS against r²SCAN": {"on_each_member's_sign": {"agree": 15, "disagree": 0, "too_close_to_tell": 1}, "on_each_pair's_order": {"agree": 91, "disagree": 2, "too_close_to_tell": 27}, "mean_difference": -0.537, "mean_absolute_difference_as_percent_of_the_mean_size": 92.3, "mean_absolute_difference_in_changes_between_members_as_percent_of_their_mean_size": 39.3}, "HSE06, relaxed against r²SCAN": {"on_each_member's_sign": {"agree": 15, "disagree": 0, "too_close_to_tell": 1}, "on_each_pair's_order": {"agree": 102, "disagree": 0, "too_close_to_tell": 18}, "mean_difference": -0.185, "mean_absolute_difference_as_percent_of_the_mean_size": 31.8, "mean_absolute_difference_in_changes_between_members_as_percent_of_their_mean_size": 15.4}}}, {"quantity": "the level (+1/0) from the conduction edge, in eV", "methods_and_checks": ["Plane-wave PAW DFT in our DFT code, in periodic amorphous cells of about 72 metal atoms that a learned potential quenched and r²SCAN relaxed. r²SCAN found the structures, and the hybrids are single points there. DD-PBE0 has 1/ε∞ of exact exchange, and HISS is a double range-separated hybrid. Each site is an O that was chosen at random, apart from its cell's others. \"HSE06, relaxed\" is no single point, but has each structure converged again in HSE06. At each charge DFT relaxed starting structures about the site. Where a first round of those gave a form of the wanted sort, with an even number of electrons, a learned potential proposed more. The lowest form of that sort was taken, which needn't be the lowest in the cell. Where hops were searched, it then settled, step by step, into any lower minimum that it reaches with its charge kept, either over less than 0.2 eV or, if that minimum is no hop away, by a way no higher than its lowest hop. The film wasn't annealed about it. At −1 it's the ion N³⁻ at the chosen O's site, or within 2.5 Å of it. At 0 that N has one hole, and at +1 it's bonded to a neighbouring O, wherever the two then lie. A lone N with two holes, or one that is bonded to several O, wasn't searched. A single hole counts as trapped if two atoms have at least 0.45 of its spin in r²SCAN, by Hirshfeld's moments. r²SCAN tends to spread a hole, and to distort the film too little about it. It may find none where a hybrid would, and the hybrids' single points may bind one too weakly. That, or a missed form, would make the correlation energy U too low. A formation energy has the Fermi level at the same method's conduction edge, counts N from ½N₂ and O from ½O₂ at rest, and has Kumagai and Oba's correction for a charge's images. A level (q/q′) is the Fermi level at which those charges' lowest forms tie. Unless they say otherwise, levels are counted from the same method's conduction edge in the perfect cell, with its atoms at rest, so a positive one is in the band. The valence edge is that cell's highest filled level, and a level under it means that the holes would rather be in the band. Two charges' forms may lie at different places, and what is calculated from both then includes the energy of that move. A site that has no such form, as one that traps nothing, has no value. At 30 sites of ten such defects in three compositions, r²SCAN's search was repeated with up to twice the starts and other random shakes. Of their 55 forms, 51 kept their energy within 0.05 eV. The other four differed by 0.3 to 0.5 eV (20 to 35% of r²SCAN's mean gap), two each way, so a search can miss a lower form. In cells four times as large, relaxed again in r²SCAN at the lower cutoff and with no new search, 55 formation energies moved by 0.13 eV, and 39 levels by 0.12 (root mean squares; both about 9% of that gap). Those of charged added O, of two holes and of two trapped electrons moved by up to 0.5. At the same structures, 16 r²SCAN levels differed in VASP by 0.04 eV, and 47 formation energies by 0.08 (root mean squares; 3 and 6% of that gap). From each method's conduction edge, 27 two-electron levels of added O, and of N, F or Cl in an O's place, lay on average 0.60 eV higher in r²SCAN than in the RPA with G₀W₀'s edge, and 0.42 higher in HSE06 (20 and 14% of G₀W₀'s gap). DD-PBE0's and HISS's differed from the RPA's by 2 and 4% of it (root mean squares). No energy or level of this defect in an amorphous film was compared with a measurement, so those and their trends with composition are unchecked. In crystals, the enthalpies of making Zn₃N₂, GaN and InN from their metals' oxides and N₂, with O₂ given off, were compared with measured ones, at 298 K and with r²SCAN's harmonic modes. HSE06's were 8% too low (0.39 eV for each N; a root mean square), which misses our bar of 0.2 eV, DD-PBE0's 8%, r²SCAN's 6% and HISS's 3%. HSE06's changes between metals were off by 22% of the measured changes, within our bar of 50%. In crystalline ZnO, the (0/−1) level's depth under the conduction edge was compared with a measured optical threshold. HSE06's was 45% too shallow (0.95 eV), which misses our bar of 0.3 eV, r²SCAN's 72%, DD-PBE0's 30% and HISS's 27%, though a threshold can overstate a level's depth. There HSE06 puts most of the neutral form's hole on N, as is observed. The level's change between oxides is unchecked. HSE06's gap of amorphous InGaZnO₄ is 21% under measured ones, and DD-PBE0's and HISS's are 8 to 9% over."], "members": [{"member": "cell 1, site 124 (InGa2)", "note": "Its charges' forms lie 2.4 Å apart.", "r²SCAN": -0.68, "HSE06": -0.53, "DD-PBE0": -0.92, "HISS": -0.88, "HSE06, relaxed": -0.56}, {"member": "cell 1, site 140 (InGa2)", "r²SCAN": -0.38, "HSE06": -0.41, "DD-PBE0": -0.85, "HISS": -1.02, "HSE06, relaxed": -0.42}, {"member": "cell 2, site 133 (InGa2)", "r²SCAN": -0.37, "HSE06": -0.21, "DD-PBE0": -0.58, "HISS": -0.38, "HSE06, relaxed": -0.3}, {"member": "cell 2, site 170 (In2Ga)", "note": "Its charges' forms lie 2.3 Å apart.", "r²SCAN": -0.61, "HSE06": -0.67, "DD-PBE0": -1.11, "HISS": -1.26, "HSE06, relaxed": -0.74}, {"member": "cell 3, site 111 (InGa2)", "r²SCAN": -0.36, "HSE06": -0.34, "DD-PBE0": -0.78, "HISS": -0.98, "HSE06, relaxed": -0.39}, {"member": "cell 3, site 149 (InGa3)", "r²SCAN": -0.69, "HSE06": -0.76, "DD-PBE0": -1.18, "HISS": -1.26, "HSE06, relaxed": -0.81}, {"member": "cell 4, site 131 (In2Ga)", "r²SCAN": -1.61, "HSE06": -1.91, "DD-PBE0": -2.39, "HISS": -2.75, "HSE06, relaxed": -1.91}, {"member": "cell 4, site 163 (In3)", "r²SCAN": -0.14, "HSE06": -0.32, "DD-PBE0": -0.77, "HISS": -0.98, "HSE06, relaxed": -0.33}, {"member": "cell 5, site 122 (In2Ga2)", "r²SCAN": -0.37, "HSE06": -0.45, "DD-PBE0": -0.9, "HISS": -1.14, "HSE06, relaxed": -0.48}, {"member": "cell 5, site 125 (InGa2)", "r²SCAN": -1.5, "HSE06": -1.55, "DD-PBE0": -1.98, "HISS": -2.14, "HSE06, relaxed": -1.58}, {"member": "cell 6, site 76 (InGa2)", "r²SCAN": -0.43, "HSE06": -0.37, "DD-PBE0": -0.79, "HISS": -0.83, "HSE06, relaxed": -0.41}, {"member": "cell 6, site 79 (In3Ga)", "r²SCAN": -1.18, "HSE06": -1.2, "DD-PBE0": -1.62, "HISS": -1.74, "HSE06, relaxed": -1.23}, {"member": "cell 7, site 116 (Ga3)", "r²SCAN": -0.1, "HSE06": -0.15, "DD-PBE0": -0.58, "HISS": -0.7, "HSE06, relaxed": -0.17}, {"member": "cell 7, site 87 (InGa2)", "r²SCAN": -0.47, "HSE06": -0.5, "DD-PBE0": -0.95, "HISS": -1.09, "HSE06, relaxed": -0.51}, {"member": "cell 8, site 169 (In2Ga2)", "r²SCAN": 0.48, "HSE06": 0.42, "DD-PBE0": 0.01, "HISS": -0.07, "HSE06, relaxed": 0.39}, {"member": "cell 8, site 73 (In2Ga)", "r²SCAN": -0.83, "HSE06": -0.84, "DD-PBE0": -1.26, "HISS": -1.31, "HSE06, relaxed": -0.87}], "agreement": {"margin": 0.05, "all methods": {"on_each_member's_sign": {"agree": 15, "disagree": 1}, "on_each_pair's_order": {"agree": 92, "disagree": 11, "too_close_to_tell": 17}}, "HSE06 against r²SCAN": {"on_each_member's_sign": {"agree": 16, "disagree": 0}, "on_each_pair's_order": {"agree": 102, "disagree": 3, "too_close_to_tell": 15}, "mean_difference": -0.0344, "mean_absolute_difference_as_percent_of_the_mean_size": 13.0, "mean_absolute_difference_in_changes_between_members_as_percent_of_their_mean_size": 20.3}, "DD-PBE0 against r²SCAN": {"on_each_member's_sign": {"agree": 15, "disagree": 0, "too_close_to_tell": 1}, "on_each_pair's_order": {"agree": 100, "disagree": 3, "too_close_to_tell": 17}, "mean_difference": -0.463, "mean_absolute_difference_as_percent_of_the_mean_size": 72.6, "mean_absolute_difference_in_changes_between_members_as_percent_of_their_mean_size": 24.2}, "HISS against r²SCAN": {"on_each_member's_sign": {"agree": 15, "disagree": 1}, "on_each_pair's_order": {"agree": 92, "disagree": 11, "too_close_to_tell": 17}, "mean_difference": -0.581, "mean_absolute_difference_as_percent_of_the_mean_size": 91.1, "mean_absolute_difference_in_changes_between_members_as_percent_of_their_mean_size": 46.0}, "HSE06, relaxed against r²SCAN": {"on_each_member's_sign": {"agree": 16, "disagree": 0}, "on_each_pair's_order": {"agree": 104, "disagree": 2, "too_close_to_tell": 14}, "mean_difference": -0.0675, "mean_absolute_difference_as_percent_of_the_mean_size": 14.7, "mean_absolute_difference_in_changes_between_members_as_percent_of_their_mean_size": 18.7}}}, {"quantity": "the level (0/−1) from the conduction edge, in eV", "methods_and_checks": ["Plane-wave PAW DFT in our DFT code, in periodic amorphous cells of about 72 metal atoms that a learned potential quenched and r²SCAN relaxed. r²SCAN found the structures, and the hybrids are single points there. DD-PBE0 has 1/ε∞ of exact exchange, and HISS is a double range-separated hybrid. Each site is an O that was chosen at random, apart from its cell's others. \"HSE06, relaxed\" is no single point, but has each structure converged again in HSE06. At each charge DFT relaxed starting structures about the site. Where a first round of those gave a form of the wanted sort, with an even number of electrons, a learned potential proposed more. The lowest form of that sort was taken, which needn't be the lowest in the cell. Where hops were searched, it then settled, step by step, into any lower minimum that it reaches with its charge kept, either over less than 0.2 eV or, if that minimum is no hop away, by a way no higher than its lowest hop. The film wasn't annealed about it. At −1 it's the ion N³⁻ at the chosen O's site, or within 2.5 Å of it. At 0 that N has one hole, and at +1 it's bonded to a neighbouring O, wherever the two then lie. A lone N with two holes, or one that is bonded to several O, wasn't searched. A single hole counts as trapped if two atoms have at least 0.45 of its spin in r²SCAN, by Hirshfeld's moments. r²SCAN tends to spread a hole, and to distort the film too little about it. It may find none where a hybrid would, and the hybrids' single points may bind one too weakly. That, or a missed form, would make the correlation energy U too low. A formation energy has the Fermi level at the same method's conduction edge, counts N from ½N₂ and O from ½O₂ at rest, and has Kumagai and Oba's correction for a charge's images. A level (q/q′) is the Fermi level at which those charges' lowest forms tie. Unless they say otherwise, levels are counted from the same method's conduction edge in the perfect cell, with its atoms at rest, so a positive one is in the band. The valence edge is that cell's highest filled level, and a level under it means that the holes would rather be in the band. Two charges' forms may lie at different places, and what is calculated from both then includes the energy of that move. A site that has no such form, as one that traps nothing, has no value. At 30 sites of ten such defects in three compositions, r²SCAN's search was repeated with up to twice the starts and other random shakes. Of their 55 forms, 51 kept their energy within 0.05 eV. The other four differed by 0.3 to 0.5 eV (20 to 35% of r²SCAN's mean gap), two each way, so a search can miss a lower form. In cells four times as large, relaxed again in r²SCAN at the lower cutoff and with no new search, 55 formation energies moved by 0.13 eV, and 39 levels by 0.12 (root mean squares; both about 9% of that gap). Those of charged added O, of two holes and of two trapped electrons moved by up to 0.5. At the same structures, 16 r²SCAN levels differed in VASP by 0.04 eV, and 47 formation energies by 0.08 (root mean squares; 3 and 6% of that gap). From each method's conduction edge, 27 two-electron levels of added O, and of N, F or Cl in an O's place, lay on average 0.60 eV higher in r²SCAN than in the RPA with G₀W₀'s edge, and 0.42 higher in HSE06 (20 and 14% of G₀W₀'s gap). DD-PBE0's and HISS's differed from the RPA's by 2 and 4% of it (root mean squares). No energy or level of this defect in an amorphous film was compared with a measurement, so those and their trends with composition are unchecked. In crystals, the enthalpies of making Zn₃N₂, GaN and InN from their metals' oxides and N₂, with O₂ given off, were compared with measured ones, at 298 K and with r²SCAN's harmonic modes. HSE06's were 8% too low (0.39 eV for each N; a root mean square), which misses our bar of 0.2 eV, DD-PBE0's 8%, r²SCAN's 6% and HISS's 3%. HSE06's changes between metals were off by 22% of the measured changes, within our bar of 50%. In crystalline ZnO, the (0/−1) level's depth under the conduction edge was compared with a measured optical threshold. HSE06's was 45% too shallow (0.95 eV), which misses our bar of 0.3 eV, r²SCAN's 72%, DD-PBE0's 30% and HISS's 27%, though a threshold can overstate a level's depth. There HSE06 puts most of the neutral form's hole on N, as is observed. The level's change between oxides is unchecked. HSE06's gap of amorphous InGaZnO₄ is 21% under measured ones, and DD-PBE0's and HISS's are 8 to 9% over."], "members": [{"member": "cell 1, site 124 (InGa2)", "r²SCAN": -0.64, "HSE06": -0.9, "DD-PBE0": -1.27, "HISS": -1.12, "HSE06, relaxed": -0.95}, {"member": "cell 1, site 140 (InGa2)", "r²SCAN": -0.16, "HSE06": -0.44, "DD-PBE0": -0.82, "HISS": -0.68, "HSE06, relaxed": -0.48}, {"member": "cell 2, site 133 (InGa2)", "r²SCAN": -0.9, "HSE06": -1.1, "DD-PBE0": -1.46, "HISS": -1.27, "HSE06, relaxed": -1.13}, {"member": "cell 2, site 170 (In2Ga)", "r²SCAN": -0.61, "HSE06": -0.89, "DD-PBE0": -1.25, "HISS": -1.04, "HSE06, relaxed": -0.93}, {"member": "cell 3, site 111 (InGa2)", "r²SCAN": -0.12, "HSE06": -0.38, "DD-PBE0": -0.76, "HISS": -0.65, "HSE06, relaxed": -0.43}, {"member": "cell 3, site 149 (InGa3)", "r²SCAN": -0.82, "HSE06": -1.11, "DD-PBE0": -1.49, "HISS": -1.38, "HSE06, relaxed": -1.16}, {"member": "cell 4, site 131 (In2Ga)", "r²SCAN": -0.15, "HSE06": -0.4, "DD-PBE0": -0.77, "HISS": -0.63, "HSE06, relaxed": -0.44}, {"member": "cell 4, site 163 (In3)", "r²SCAN": -0.18, "HSE06": -0.43, "DD-PBE0": -0.79, "HISS": -0.62, "HSE06, relaxed": -0.46}, {"member": "cell 5, site 122 (In2Ga2)", "r²SCAN": -0.89, "HSE06": -1.15, "DD-PBE0": -1.53, "HISS": -1.43, "HSE06, relaxed": -1.18}, {"member": "cell 5, site 125 (InGa2)", "r²SCAN": -0.75, "HSE06": -1.06, "DD-PBE0": -1.43, "HISS": -1.32, "HSE06, relaxed": -1.11}, {"member": "cell 6, site 76 (InGa2)", "r²SCAN": -0.59, "HSE06": -0.84, "DD-PBE0": -1.22, "HISS": -1.1, "HSE06, relaxed": -0.88}, {"member": "cell 6, site 79 (In3Ga)", "r²SCAN": -1.42, "HSE06": -1.74, "DD-PBE0": -2.13, "HISS": -2.09, "HSE06, relaxed": -1.77}, {"member": "cell 7, site 116 (Ga3)", "r²SCAN": -0.56, "HSE06": -0.75, "DD-PBE0": -1.12, "HISS": -0.91, "HSE06, relaxed": -0.8}, {"member": "cell 7, site 87 (InGa2)", "r²SCAN": -0.68, "HSE06": -0.99, "DD-PBE0": -1.37, "HISS": -1.25, "HSE06, relaxed": -1.02}, {"member": "cell 8, site 169 (In2Ga2)", "r²SCAN": -0.48, "HSE06": -0.71, "DD-PBE0": -1.07, "HISS": -0.84, "HSE06, relaxed": -0.74}, {"member": "cell 8, site 73 (In2Ga)", "r²SCAN": -0.48, "HSE06": -0.73, "DD-PBE0": -1.11, "HISS": -0.99, "HSE06, relaxed": -0.77}], "agreement": {"margin": 0.05, "all methods": {"on_each_member's_sign": {"agree": 16, "disagree": 0}, "on_each_pair's_order": {"agree": 98, "disagree": 2, "too_close_to_tell": 20}}, "HSE06 against r²SCAN": {"on_each_member's_sign": {"agree": 16, "disagree": 0}, "on_each_pair's_order": {"agree": 100, "disagree": 0, "too_close_to_tell": 20}, "mean_difference": -0.262, "mean_absolute_difference_as_percent_of_the_mean_size": 44.4, "mean_absolute_difference_in_changes_between_members_as_percent_of_their_mean_size": 10.8}, "DD-PBE0 against r²SCAN": {"on_each_member's_sign": {"agree": 16, "disagree": 0}, "on_each_pair's_order": {"agree": 101, "disagree": 0, "too_close_to_tell": 19}, "mean_difference": -0.635, "mean_absolute_difference_as_percent_of_the_mean_size": 107.7, "mean_absolute_difference_in_changes_between_members_as_percent_of_their_mean_size": 12.6}, "HISS against r²SCAN": {"on_each_member's_sign": {"agree": 16, "disagree": 0}, "on_each_pair's_order": {"agree": 100, "disagree": 2, "too_close_to_tell": 18}, "mean_difference": -0.493, "mean_absolute_difference_as_percent_of_the_mean_size": 83.7, "mean_absolute_difference_in_changes_between_members_as_percent_of_their_mean_size": 25.9}, "HSE06, relaxed against r²SCAN": {"on_each_member's_sign": {"agree": 16, "disagree": 0}, "on_each_pair's_order": {"agree": 101, "disagree": 0, "too_close_to_tell": 19}, "mean_difference": -0.301, "mean_absolute_difference_as_percent_of_the_mean_size": 51.1, "mean_absolute_difference_in_changes_between_members_as_percent_of_their_mean_size": 11.3}}}, {"quantity": "the level (+1/−1) over the valence edge, in eV", "methods_and_checks": ["Plane-wave PAW DFT in our DFT code, in periodic amorphous cells of about 72 metal atoms that a learned potential quenched and r²SCAN relaxed. r²SCAN found the structures, and the hybrids are single points there. DD-PBE0 has 1/ε∞ of exact exchange, and HISS is a double range-separated hybrid. Each site is an O that was chosen at random, apart from its cell's others. \"HSE06, relaxed\" is no single point, but has each structure converged again in HSE06. At each charge DFT relaxed starting structures about the site. Where a first round of those gave a form of the wanted sort, with an even number of electrons, a learned potential proposed more. The lowest form of that sort was taken, which needn't be the lowest in the cell. Where hops were searched, it then settled, step by step, into any lower minimum that it reaches with its charge kept, either over less than 0.2 eV or, if that minimum is no hop away, by a way no higher than its lowest hop. The film wasn't annealed about it. At −1 it's the ion N³⁻ at the chosen O's site, or within 2.5 Å of it. At 0 that N has one hole, and at +1 it's bonded to a neighbouring O, wherever the two then lie. A lone N with two holes, or one that is bonded to several O, wasn't searched. A single hole counts as trapped if two atoms have at least 0.45 of its spin in r²SCAN, by Hirshfeld's moments. r²SCAN tends to spread a hole, and to distort the film too little about it. It may find none where a hybrid would, and the hybrids' single points may bind one too weakly. That, or a missed form, would make the correlation energy U too low. A formation energy has the Fermi level at the same method's conduction edge, counts N from ½N₂ and O from ½O₂ at rest, and has Kumagai and Oba's correction for a charge's images. A level (q/q′) is the Fermi level at which those charges' lowest forms tie. Unless they say otherwise, levels are counted from the same method's conduction edge in the perfect cell, with its atoms at rest, so a positive one is in the band. The valence edge is that cell's highest filled level, and a level under it means that the holes would rather be in the band. Two charges' forms may lie at different places, and what is calculated from both then includes the energy of that move. A site that has no such form, as one that traps nothing, has no value. At 30 sites of ten such defects in three compositions, r²SCAN's search was repeated with up to twice the starts and other random shakes. Of their 55 forms, 51 kept their energy within 0.05 eV. The other four differed by 0.3 to 0.5 eV (20 to 35% of r²SCAN's mean gap), two each way, so a search can miss a lower form. In cells four times as large, relaxed again in r²SCAN at the lower cutoff and with no new search, 55 formation energies moved by 0.13 eV, and 39 levels by 0.12 (root mean squares; both about 9% of that gap). Those of charged added O, of two holes and of two trapped electrons moved by up to 0.5. At the same structures, 16 r²SCAN levels differed in VASP by 0.04 eV, and 47 formation energies by 0.08 (root mean squares; 3 and 6% of that gap). From each method's conduction edge, 27 two-electron levels of added O, and of N, F or Cl in an O's place, lay on average 0.60 eV higher in r²SCAN than in the RPA with G₀W₀'s edge, and 0.42 higher in HSE06 (20 and 14% of G₀W₀'s gap). DD-PBE0's and HISS's differed from the RPA's by 2 and 4% of it (root mean squares). No energy or level of this defect in an amorphous film was compared with a measurement, so those and their trends with composition are unchecked. In crystals, the enthalpies of making Zn₃N₂, GaN and InN from their metals' oxides and N₂, with O₂ given off, were compared with measured ones, at 298 K and with r²SCAN's harmonic modes. HSE06's were 8% too low (0.39 eV for each N; a root mean square), which misses our bar of 0.2 eV, DD-PBE0's 8%, r²SCAN's 6% and HISS's 3%. HSE06's changes between metals were off by 22% of the measured changes, within our bar of 50%. In crystalline ZnO, the (0/−1) level's depth under the conduction edge was compared with a measured optical threshold. HSE06's was 45% too shallow (0.95 eV), which misses our bar of 0.3 eV, r²SCAN's 72%, DD-PBE0's 30% and HISS's 27%, though a threshold can overstate a level's depth. There HSE06 puts most of the neutral form's hole on N, as is observed. The level's change between oxides is unchecked. HSE06's gap of amorphous InGaZnO₄ is 21% under measured ones, and DD-PBE0's and HISS's are 8 to 9% over."], "members": [{"member": "cell 1, site 124 (InGa2)", "note": "Its charges' forms lie 2.1 Å apart.", "r²SCAN": 0.94, "HSE06": 1.92, "DD-PBE0": 2.48, "HISS": 2.61, "HSE06, relaxed": 1.9}, {"member": "cell 1, site 140 (InGa2)", "r²SCAN": 1.33, "HSE06": 2.21, "DD-PBE0": 2.74, "HISS": 2.76, "HSE06, relaxed": 2.21}, {"member": "cell 2, site 133 (InGa2)", "r²SCAN": 0.94, "HSE06": 1.93, "DD-PBE0": 2.5, "HISS": 2.72, "HSE06, relaxed": 1.94}, {"member": "cell 2, site 170 (In2Ga)", "r²SCAN": 0.96, "HSE06": 1.81, "DD-PBE0": 2.35, "HISS": 2.39, "HSE06, relaxed": 1.81}, {"member": "cell 3, site 111 (InGa2)", "r²SCAN": 1.5, "HSE06": 2.44, "DD-PBE0": 2.98, "HISS": 2.97, "HSE06, relaxed": 2.43}, {"member": "cell 3, site 149 (InGa3)", "r²SCAN": 0.99, "HSE06": 1.87, "DD-PBE0": 2.41, "HISS": 2.47, "HSE06, relaxed": 1.85}, {"member": "cell 4, site 131 (In2Ga)", "r²SCAN": 0.54, "HSE06": 1.35, "DD-PBE0": 1.87, "HISS": 1.81, "HSE06, relaxed": 1.37}, {"member": "cell 4, site 163 (In3)", "r²SCAN": 1.26, "HSE06": 2.13, "DD-PBE0": 2.67, "HISS": 2.7, "HSE06, relaxed": 2.15}, {"member": "cell 5, site 122 (In2Ga2)", "r²SCAN": 0.9, "HSE06": 1.75, "DD-PBE0": 2.27, "HISS": 2.22, "HSE06, relaxed": 1.81}, {"member": "cell 5, site 125 (InGa2)", "r²SCAN": 0.41, "HSE06": 1.25, "DD-PBE0": 1.78, "HISS": 1.78, "HSE06, relaxed": 1.3}, {"member": "cell 6, site 76 (InGa2)", "r²SCAN": 1.29, "HSE06": 2.23, "DD-PBE0": 2.77, "HISS": 2.82, "HSE06, relaxed": 2.26}, {"member": "cell 6, site 79 (In3Ga)", "r²SCAN": 0.5, "HSE06": 1.37, "DD-PBE0": 1.9, "HISS": 1.87, "HSE06, relaxed": 1.4}, {"member": "cell 7, site 116 (Ga3)", "r²SCAN": 1.41, "HSE06": 2.32, "DD-PBE0": 2.86, "HISS": 2.91, "HSE06, relaxed": 2.34}, {"member": "cell 7, site 87 (InGa2)", "r²SCAN": 1.16, "HSE06": 2.03, "DD-PBE0": 2.55, "HISS": 2.55, "HSE06, relaxed": 2.06}, {"member": "cell 8, site 169 (In2Ga2)", "r²SCAN": 1.48, "HSE06": 2.41, "DD-PBE0": 2.97, "HISS": 3.11, "HSE06, relaxed": 2.45}, {"member": "cell 8, site 73 (In2Ga)", "r²SCAN": 0.82, "HSE06": 1.77, "DD-PBE0": 2.32, "HISS": 2.42, "HSE06, relaxed": 1.81}], "agreement": {"margin": 0.05, "all methods": {"on_each_member's_sign": {"agree": 16, "disagree": 0}, "on_each_pair's_order": {"agree": 98, "disagree": 3, "too_close_to_tell": 19}}, "HSE06 against r²SCAN": {"on_each_member's_sign": {"agree": 16, "disagree": 0}, "on_each_pair's_order": {"agree": 106, "disagree": 0, "too_close_to_tell": 14}, "mean_difference": 0.897, "mean_absolute_difference_as_percent_of_the_mean_size": 87.4, "mean_absolute_difference_in_changes_between_members_as_percent_of_their_mean_size": 15.2}, "DD-PBE0 against r²SCAN": {"on_each_member's_sign": {"agree": 16, "disagree": 0}, "on_each_pair's_order": {"agree": 105, "disagree": 0, "too_close_to_tell": 15}, "mean_difference": 1.44, "mean_absolute_difference_as_percent_of_the_mean_size": 139.9, "mean_absolute_difference_in_changes_between_members_as_percent_of_their_mean_size": 19.0}, "HISS against r²SCAN": {"on_each_member's_sign": {"agree": 16, "disagree": 0}, "on_each_pair's_order": {"agree": 100, "disagree": 3, "too_close_to_tell": 17}, "mean_difference": 1.48, "mean_absolute_difference_as_percent_of_the_mean_size": 144.1, "mean_absolute_difference_in_changes_between_members_as_percent_of_their_mean_size": 38.6}, "HSE06, relaxed against r²SCAN": {"on_each_member's_sign": {"agree": 16, "disagree": 0}, "on_each_pair's_order": {"agree": 103, "disagree": 0, "too_close_to_tell": 17}, "mean_difference": 0.916, "mean_absolute_difference_as_percent_of_the_mean_size": 89.2, "mean_absolute_difference_in_changes_between_members_as_percent_of_their_mean_size": 14.9}}}, {"quantity": "the level (+1/0) over the valence edge, in eV", "methods_and_checks": ["Plane-wave PAW DFT in our DFT code, in periodic amorphous cells of about 72 metal atoms that a learned potential quenched and r²SCAN relaxed. r²SCAN found the structures, and the hybrids are single points there. DD-PBE0 has 1/ε∞ of exact exchange, and HISS is a double range-separated hybrid. Each site is an O that was chosen at random, apart from its cell's others. \"HSE06, relaxed\" is no single point, but has each structure converged again in HSE06. At each charge DFT relaxed starting structures about the site. Where a first round of those gave a form of the wanted sort, with an even number of electrons, a learned potential proposed more. The lowest form of that sort was taken, which needn't be the lowest in the cell. Where hops were searched, it then settled, step by step, into any lower minimum that it reaches with its charge kept, either over less than 0.2 eV or, if that minimum is no hop away, by a way no higher than its lowest hop. The film wasn't annealed about it. At −1 it's the ion N³⁻ at the chosen O's site, or within 2.5 Å of it. At 0 that N has one hole, and at +1 it's bonded to a neighbouring O, wherever the two then lie. A lone N with two holes, or one that is bonded to several O, wasn't searched. A single hole counts as trapped if two atoms have at least 0.45 of its spin in r²SCAN, by Hirshfeld's moments. r²SCAN tends to spread a hole, and to distort the film too little about it. It may find none where a hybrid would, and the hybrids' single points may bind one too weakly. That, or a missed form, would make the correlation energy U too low. A formation energy has the Fermi level at the same method's conduction edge, counts N from ½N₂ and O from ½O₂ at rest, and has Kumagai and Oba's correction for a charge's images. A level (q/q′) is the Fermi level at which those charges' lowest forms tie. Unless they say otherwise, levels are counted from the same method's conduction edge in the perfect cell, with its atoms at rest, so a positive one is in the band. The valence edge is that cell's highest filled level, and a level under it means that the holes would rather be in the band. Two charges' forms may lie at different places, and what is calculated from both then includes the energy of that move. A site that has no such form, as one that traps nothing, has no value. At 30 sites of ten such defects in three compositions, r²SCAN's search was repeated with up to twice the starts and other random shakes. Of their 55 forms, 51 kept their energy within 0.05 eV. The other four differed by 0.3 to 0.5 eV (20 to 35% of r²SCAN's mean gap), two each way, so a search can miss a lower form. In cells four times as large, relaxed again in r²SCAN at the lower cutoff and with no new search, 55 formation energies moved by 0.13 eV, and 39 levels by 0.12 (root mean squares; both about 9% of that gap). Those of charged added O, of two holes and of two trapped electrons moved by up to 0.5. At the same structures, 16 r²SCAN levels differed in VASP by 0.04 eV, and 47 formation energies by 0.08 (root mean squares; 3 and 6% of that gap). From each method's conduction edge, 27 two-electron levels of added O, and of N, F or Cl in an O's place, lay on average 0.60 eV higher in r²SCAN than in the RPA with G₀W₀'s edge, and 0.42 higher in HSE06 (20 and 14% of G₀W₀'s gap). DD-PBE0's and HISS's differed from the RPA's by 2 and 4% of it (root mean squares). No energy or level of this defect in an amorphous film was compared with a measurement, so those and their trends with composition are unchecked. In crystals, the enthalpies of making Zn₃N₂, GaN and InN from their metals' oxides and N₂, with O₂ given off, were compared with measured ones, at 298 K and with r²SCAN's harmonic modes. HSE06's were 8% too low (0.39 eV for each N; a root mean square), which misses our bar of 0.2 eV, DD-PBE0's 8%, r²SCAN's 6% and HISS's 3%. HSE06's changes between metals were off by 22% of the measured changes, within our bar of 50%. In crystalline ZnO, the (0/−1) level's depth under the conduction edge was compared with a measured optical threshold. HSE06's was 45% too shallow (0.95 eV), which misses our bar of 0.3 eV, r²SCAN's 72%, DD-PBE0's 30% and HISS's 27%, though a threshold can overstate a level's depth. There HSE06 puts most of the neutral form's hole on N, as is observed. The level's change between oxides is unchecked. HSE06's gap of amorphous InGaZnO₄ is 21% under measured ones, and DD-PBE0's and HISS's are 8 to 9% over."], "members": [{"member": "cell 1, site 124 (InGa2)", "note": "Its charges' forms lie 2.4 Å apart.", "r²SCAN": 0.92, "HSE06": 2.11, "DD-PBE0": 2.66, "HISS": 2.73, "HSE06, relaxed": 2.1}, {"member": "cell 1, site 140 (InGa2)", "r²SCAN": 1.22, "HSE06": 2.22, "DD-PBE0": 2.73, "HISS": 2.6, "HSE06, relaxed": 2.24}, {"member": "cell 2, site 133 (InGa2)", "r²SCAN": 1.2, "HSE06": 2.38, "DD-PBE0": 2.94, "HISS": 3.16, "HSE06, relaxed": 2.35}, {"member": "cell 2, site 170 (In2Ga)", "note": "Its charges' forms lie 2.3 Å apart.", "r²SCAN": 0.95, "HSE06": 1.92, "DD-PBE0": 2.42, "HISS": 2.28, "HSE06, relaxed": 1.91}, {"member": "cell 3, site 111 (InGa2)", "r²SCAN": 1.38, "HSE06": 2.47, "DD-PBE0": 2.96, "HISS": 2.81, "HSE06, relaxed": 2.45}, {"member": "cell 3, site 149 (InGa3)", "r²SCAN": 1.06, "HSE06": 2.05, "DD-PBE0": 2.57, "HISS": 2.53, "HSE06, relaxed": 2.03}, {"member": "cell 4, site 131 (In2Ga)", "r²SCAN": -0.19, "HSE06": 0.59, "DD-PBE0": 1.06, "HISS": 0.75, "HSE06, relaxed": 0.63}, {"member": "cell 4, site 163 (In3)", "r²SCAN": 1.28, "HSE06": 2.18, "DD-PBE0": 2.68, "HISS": 2.52, "HSE06, relaxed": 2.21}, {"member": "cell 5, site 122 (In2Ga2)", "r²SCAN": 1.16, "HSE06": 2.1, "DD-PBE0": 2.59, "HISS": 2.37, "HSE06, relaxed": 2.16}, {"member": "cell 5, site 125 (InGa2)", "r²SCAN": 0.03, "HSE06": 1.0, "DD-PBE0": 1.5, "HISS": 1.37, "HSE06, relaxed": 1.06}, {"member": "cell 6, site 76 (InGa2)", "r²SCAN": 1.37, "HSE06": 2.46, "DD-PBE0": 2.98, "HISS": 2.96, "HSE06, relaxed": 2.49}, {"member": "cell 6, site 79 (In3Ga)", "r²SCAN": 0.62, "HSE06": 1.64, "DD-PBE0": 2.15, "HISS": 2.05, "HSE06, relaxed": 1.67}, {"member": "cell 7, site 116 (Ga3)", "r²SCAN": 1.64, "HSE06": 2.62, "DD-PBE0": 3.13, "HISS": 3.02, "HSE06, relaxed": 2.66}, {"member": "cell 7, site 87 (InGa2)", "r²SCAN": 1.27, "HSE06": 2.27, "DD-PBE0": 2.76, "HISS": 2.63, "HSE06, relaxed": 2.32}, {"member": "cell 8, site 169 (In2Ga2)", "r²SCAN": 1.95, "HSE06": 2.98, "DD-PBE0": 3.51, "HISS": 3.5, "HSE06, relaxed": 3.02}, {"member": "cell 8, site 73 (In2Ga)", "r²SCAN": 0.65, "HSE06": 1.71, "DD-PBE0": 2.24, "HISS": 2.25, "HSE06, relaxed": 1.76}], "agreement": {"margin": 0.05, "all methods": {"on_each_member's_sign": {"agree": 14, "disagree": 1, "too_close_to_tell": 1}, "on_each_pair's_order": {"agree": 98, "disagree": 12, "too_close_to_tell": 10}}, "HSE06 against r²SCAN": {"on_each_member's_sign": {"agree": 14, "disagree": 1, "too_close_to_tell": 1}, "on_each_pair's_order": {"agree": 107, "disagree": 3, "too_close_to_tell": 10}, "mean_difference": 1.01, "mean_absolute_difference_as_percent_of_the_mean_size": 95.9, "mean_absolute_difference_in_changes_between_members_as_percent_of_their_mean_size": 18.6}, "DD-PBE0 against r²SCAN": {"on_each_member's_sign": {"agree": 14, "disagree": 1, "too_close_to_tell": 1}, "on_each_pair's_order": {"agree": 104, "disagree": 4, "too_close_to_tell": 12}, "mean_difference": 1.52, "mean_absolute_difference_as_percent_of_the_mean_size": 144.3, "mean_absolute_difference_in_changes_between_members_as_percent_of_their_mean_size": 22.2}, "HISS against r²SCAN": {"on_each_member's_sign": {"agree": 14, "disagree": 1, "too_close_to_tell": 1}, "on_each_pair's_order": {"agree": 99, "disagree": 12, "too_close_to_tell": 9}, "mean_difference": 1.44, "mean_absolute_difference_as_percent_of_the_mean_size": 136.3, "mean_absolute_difference_in_changes_between_members_as_percent_of_their_mean_size": 43.6}, "HSE06, relaxed against r²SCAN": {"on_each_member's_sign": {"agree": 14, "disagree": 1, "too_close_to_tell": 1}, "on_each_pair's_order": {"agree": 108, "disagree": 2, "too_close_to_tell": 10}, "mean_difference": 1.03, "mean_absolute_difference_as_percent_of_the_mean_size": 98.0, "mean_absolute_difference_in_changes_between_members_as_percent_of_their_mean_size": 16.7}}}, {"quantity": "the level (0/−1) over the valence edge, in eV", "methods_and_checks": ["Plane-wave PAW DFT in our DFT code, in periodic amorphous cells of about 72 metal atoms that a learned potential quenched and r²SCAN relaxed. r²SCAN found the structures, and the hybrids are single points there. DD-PBE0 has 1/ε∞ of exact exchange, and HISS is a double range-separated hybrid. Each site is an O that was chosen at random, apart from its cell's others. \"HSE06, relaxed\" is no single point, but has each structure converged again in HSE06. At each charge DFT relaxed starting structures about the site. Where a first round of those gave a form of the wanted sort, with an even number of electrons, a learned potential proposed more. The lowest form of that sort was taken, which needn't be the lowest in the cell. Where hops were searched, it then settled, step by step, into any lower minimum that it reaches with its charge kept, either over less than 0.2 eV or, if that minimum is no hop away, by a way no higher than its lowest hop. The film wasn't annealed about it. At −1 it's the ion N³⁻ at the chosen O's site, or within 2.5 Å of it. At 0 that N has one hole, and at +1 it's bonded to a neighbouring O, wherever the two then lie. A lone N with two holes, or one that is bonded to several O, wasn't searched. A single hole counts as trapped if two atoms have at least 0.45 of its spin in r²SCAN, by Hirshfeld's moments. r²SCAN tends to spread a hole, and to distort the film too little about it. It may find none where a hybrid would, and the hybrids' single points may bind one too weakly. That, or a missed form, would make the correlation energy U too low. A formation energy has the Fermi level at the same method's conduction edge, counts N from ½N₂ and O from ½O₂ at rest, and has Kumagai and Oba's correction for a charge's images. A level (q/q′) is the Fermi level at which those charges' lowest forms tie. Unless they say otherwise, levels are counted from the same method's conduction edge in the perfect cell, with its atoms at rest, so a positive one is in the band. The valence edge is that cell's highest filled level, and a level under it means that the holes would rather be in the band. Two charges' forms may lie at different places, and what is calculated from both then includes the energy of that move. A site that has no such form, as one that traps nothing, has no value. At 30 sites of ten such defects in three compositions, r²SCAN's search was repeated with up to twice the starts and other random shakes. Of their 55 forms, 51 kept their energy within 0.05 eV. The other four differed by 0.3 to 0.5 eV (20 to 35% of r²SCAN's mean gap), two each way, so a search can miss a lower form. In cells four times as large, relaxed again in r²SCAN at the lower cutoff and with no new search, 55 formation energies moved by 0.13 eV, and 39 levels by 0.12 (root mean squares; both about 9% of that gap). Those of charged added O, of two holes and of two trapped electrons moved by up to 0.5. At the same structures, 16 r²SCAN levels differed in VASP by 0.04 eV, and 47 formation energies by 0.08 (root mean squares; 3 and 6% of that gap). From each method's conduction edge, 27 two-electron levels of added O, and of N, F or Cl in an O's place, lay on average 0.60 eV higher in r²SCAN than in the RPA with G₀W₀'s edge, and 0.42 higher in HSE06 (20 and 14% of G₀W₀'s gap). DD-PBE0's and HISS's differed from the RPA's by 2 and 4% of it (root mean squares). No energy or level of this defect in an amorphous film was compared with a measurement, so those and their trends with composition are unchecked. In crystals, the enthalpies of making Zn₃N₂, GaN and InN from their metals' oxides and N₂, with O₂ given off, were compared with measured ones, at 298 K and with r²SCAN's harmonic modes. HSE06's were 8% too low (0.39 eV for each N; a root mean square), which misses our bar of 0.2 eV, DD-PBE0's 8%, r²SCAN's 6% and HISS's 3%. HSE06's changes between metals were off by 22% of the measured changes, within our bar of 50%. In crystalline ZnO, the (0/−1) level's depth under the conduction edge was compared with a measured optical threshold. HSE06's was 45% too shallow (0.95 eV), which misses our bar of 0.3 eV, r²SCAN's 72%, DD-PBE0's 30% and HISS's 27%, though a threshold can overstate a level's depth. There HSE06 puts most of the neutral form's hole on N, as is observed. The level's change between oxides is unchecked. HSE06's gap of amorphous InGaZnO₄ is 21% under measured ones, and DD-PBE0's and HISS's are 8 to 9% over."], "members": [{"member": "cell 1, site 124 (InGa2)", "r²SCAN": 0.96, "HSE06": 1.73, "DD-PBE0": 2.3, "HISS": 2.49, "HSE06, relaxed": 1.71}, {"member": "cell 1, site 140 (InGa2)", "r²SCAN": 1.44, "HSE06": 2.19, "DD-PBE0": 2.76, "HISS": 2.93, "HSE06, relaxed": 2.18}, {"member": "cell 2, site 133 (InGa2)", "r²SCAN": 0.67, "HSE06": 1.49, "DD-PBE0": 2.06, "HISS": 2.27, "HSE06, relaxed": 1.52}, {"member": "cell 2, site 170 (In2Ga)", "r²SCAN": 0.96, "HSE06": 1.7, "DD-PBE0": 2.28, "HISS": 2.49, "HSE06, relaxed": 1.72}, {"member": "cell 3, site 111 (InGa2)", "r²SCAN": 1.63, "HSE06": 2.42, "DD-PBE0": 2.99, "HISS": 3.14, "HSE06, relaxed": 2.41}, {"member": "cell 3, site 149 (InGa3)", "r²SCAN": 0.93, "HSE06": 1.7, "DD-PBE0": 2.26, "HISS": 2.41, "HSE06, relaxed": 1.67}, {"member": "cell 4, site 131 (In2Ga)", "r²SCAN": 1.27, "HSE06": 2.1, "DD-PBE0": 2.68, "HISS": 2.87, "HSE06, relaxed": 2.11}, {"member": "cell 4, site 163 (In3)", "r²SCAN": 1.24, "HSE06": 2.07, "DD-PBE0": 2.66, "HISS": 2.88, "HSE06, relaxed": 2.08}, {"member": "cell 5, site 122 (In2Ga2)", "r²SCAN": 0.65, "HSE06": 1.4, "DD-PBE0": 1.95, "HISS": 2.08, "HSE06, relaxed": 1.46}, {"member": "cell 5, site 125 (InGa2)", "r²SCAN": 0.79, "HSE06": 1.5, "DD-PBE0": 2.05, "HISS": 2.19, "HSE06, relaxed": 1.54}, {"member": "cell 6, site 76 (InGa2)", "r²SCAN": 1.21, "HSE06": 2.0, "DD-PBE0": 2.55, "HISS": 2.68, "HSE06, relaxed": 2.02}, {"member": "cell 6, site 79 (In3Ga)", "r²SCAN": 0.38, "HSE06": 1.1, "DD-PBE0": 1.64, "HISS": 1.7, "HSE06, relaxed": 1.13}, {"member": "cell 7, site 116 (Ga3)", "r²SCAN": 1.18, "HSE06": 2.02, "DD-PBE0": 2.59, "HISS": 2.81, "HSE06, relaxed": 2.02}, {"member": "cell 7, site 87 (InGa2)", "r²SCAN": 1.06, "HSE06": 1.78, "DD-PBE0": 2.34, "HISS": 2.47, "HSE06, relaxed": 1.8}, {"member": "cell 8, site 169 (In2Ga2)", "r²SCAN": 1.0, "HSE06": 1.85, "DD-PBE0": 2.43, "HISS": 2.73, "HSE06, relaxed": 1.89}, {"member": "cell 8, site 73 (In2Ga)", "r²SCAN": 1.0, "HSE06": 1.82, "DD-PBE0": 2.4, "HISS": 2.58, "HSE06, relaxed": 1.86}], "agreement": {"margin": 0.05, "all methods": {"on_each_member's_sign": {"agree": 16, "disagree": 0}, "on_each_pair's_order": {"agree": 100, "disagree": 3, "too_close_to_tell": 17}}, "HSE06 against r²SCAN": {"on_each_member's_sign": {"agree": 16, "disagree": 0}, "on_each_pair's_order": {"agree": 103, "disagree": 1, "too_close_to_tell": 16}, "mean_difference": 0.781, "mean_absolute_difference_as_percent_of_the_mean_size": 76.4, "mean_absolute_difference_in_changes_between_members_as_percent_of_their_mean_size": 15.3}, "DD-PBE0 against r²SCAN": {"on_each_member's_sign": {"agree": 16, "disagree": 0}, "on_each_pair's_order": {"agree": 104, "disagree": 2, "too_close_to_tell": 14}, "mean_difference": 1.35, "mean_absolute_difference_as_percent_of_the_mean_size": 131.8, "mean_absolute_difference_in_changes_between_members_as_percent_of_their_mean_size": 18.7}, "HISS against r²SCAN": {"on_each_member's_sign": {"agree": 16, "disagree": 0}, "on_each_pair's_order": {"agree": 101, "disagree": 3, "too_close_to_tell": 16}, "mean_difference": 1.52, "mean_absolute_difference_as_percent_of_the_mean_size": 148.7, "mean_absolute_difference_in_changes_between_members_as_percent_of_their_mean_size": 34.3}, "HSE06, relaxed against r²SCAN": {"on_each_member's_sign": {"agree": 16, "disagree": 0}, "on_each_pair's_order": {"agree": 105, "disagree": 2, "too_close_to_tell": 13}, "mean_difference": 0.797, "mean_absolute_difference_as_percent_of_the_mean_size": 77.9, "mean_absolute_difference_in_changes_between_members_as_percent_of_their_mean_size": 16.5}}}, {"quantity": "the correlation energy U, which is the second electron's level less the first's, in eV", "methods_and_checks": ["Plane-wave PAW DFT in our DFT code, in periodic amorphous cells of about 72 metal atoms that a learned potential quenched and r²SCAN relaxed. r²SCAN found the structures, and the hybrids are single points there. DD-PBE0 has 1/ε∞ of exact exchange, and HISS is a double range-separated hybrid. Each site is an O that was chosen at random, apart from its cell's others. \"HSE06, relaxed\" is no single point, but has each structure converged again in HSE06. At each charge DFT relaxed starting structures about the site. Where a first round of those gave a form of the wanted sort, with an even number of electrons, a learned potential proposed more. The lowest form of that sort was taken, which needn't be the lowest in the cell. Where hops were searched, it then settled, step by step, into any lower minimum that it reaches with its charge kept, either over less than 0.2 eV or, if that minimum is no hop away, by a way no higher than its lowest hop. The film wasn't annealed about it. At −1 it's the ion N³⁻ at the chosen O's site, or within 2.5 Å of it. At 0 that N has one hole, and at +1 it's bonded to a neighbouring O, wherever the two then lie. A lone N with two holes, or one that is bonded to several O, wasn't searched. A single hole counts as trapped if two atoms have at least 0.45 of its spin in r²SCAN, by Hirshfeld's moments. r²SCAN tends to spread a hole, and to distort the film too little about it. It may find none where a hybrid would, and the hybrids' single points may bind one too weakly. That, or a missed form, would make the correlation energy U too low. A formation energy has the Fermi level at the same method's conduction edge, counts N from ½N₂ and O from ½O₂ at rest, and has Kumagai and Oba's correction for a charge's images. A level (q/q′) is the Fermi level at which those charges' lowest forms tie. Unless they say otherwise, levels are counted from the same method's conduction edge in the perfect cell, with its atoms at rest, so a positive one is in the band. The valence edge is that cell's highest filled level, and a level under it means that the holes would rather be in the band. Two charges' forms may lie at different places, and what is calculated from both then includes the energy of that move. A site that has no such form, as one that traps nothing, has no value. At 30 sites of ten such defects in three compositions, r²SCAN's search was repeated with up to twice the starts and other random shakes. Of their 55 forms, 51 kept their energy within 0.05 eV. The other four differed by 0.3 to 0.5 eV (20 to 35% of r²SCAN's mean gap), two each way, so a search can miss a lower form. In cells four times as large, relaxed again in r²SCAN at the lower cutoff and with no new search, 55 formation energies moved by 0.13 eV, and 39 levels by 0.12 (root mean squares; both about 9% of that gap). Those of charged added O, of two holes and of two trapped electrons moved by up to 0.5. At the same structures, 16 r²SCAN levels differed in VASP by 0.04 eV, and 47 formation energies by 0.08 (root mean squares; 3 and 6% of that gap). From each method's conduction edge, 27 two-electron levels of added O, and of N, F or Cl in an O's place, lay on average 0.60 eV higher in r²SCAN than in the RPA with G₀W₀'s edge, and 0.42 higher in HSE06 (20 and 14% of G₀W₀'s gap). DD-PBE0's and HISS's differed from the RPA's by 2 and 4% of it (root mean squares). No energy or level of this defect in an amorphous film was compared with a measurement, so those and their trends with composition are unchecked. In crystals, the enthalpies of making Zn₃N₂, GaN and InN from their metals' oxides and N₂, with O₂ given off, were compared with measured ones, at 298 K and with r²SCAN's harmonic modes. HSE06's were 8% too low (0.39 eV for each N; a root mean square), which misses our bar of 0.2 eV, DD-PBE0's 8%, r²SCAN's 6% and HISS's 3%. HSE06's changes between metals were off by 22% of the measured changes, within our bar of 50%. In crystalline ZnO, the (0/−1) level's depth under the conduction edge was compared with a measured optical threshold. HSE06's was 45% too shallow (0.95 eV), which misses our bar of 0.3 eV, r²SCAN's 72%, DD-PBE0's 30% and HISS's 27%, though a threshold can overstate a level's depth. There HSE06 puts most of the neutral form's hole on N, as is observed. The level's change between oxides is unchecked. HSE06's gap of amorphous InGaZnO₄ is 21% under measured ones, and DD-PBE0's and HISS's are 8 to 9% over."], "members": [{"member": "cell 1, site 124 (InGa2)", "note": "Its charges' forms lie up to 2.4 Å apart.", "r²SCAN": 0.05, "HSE06": -0.38, "DD-PBE0": -0.35, "HISS": -0.24, "HSE06, relaxed": -0.39}, {"member": "cell 1, site 140 (InGa2)", "r²SCAN": 0.22, "HSE06": -0.03, "DD-PBE0": 0.03, "HISS": 0.33, "HSE06, relaxed": -0.06}, {"member": "cell 2, site 133 (InGa2)", "r²SCAN": -0.53, "HSE06": -0.89, "DD-PBE0": -0.88, "HISS": -0.89, "HSE06, relaxed": -0.83}, {"member": "cell 2, site 170 (In2Ga)", "note": "Its charges' forms lie up to 2.3 Å apart.", "r²SCAN": 0.01, "HSE06": -0.22, "DD-PBE0": -0.14, "HISS": 0.21, "HSE06, relaxed": -0.19}, {"member": "cell 3, site 111 (InGa2)", "r²SCAN": 0.25, "HSE06": -0.04, "DD-PBE0": 0.02, "HISS": 0.33, "HSE06, relaxed": -0.04}, {"member": "cell 3, site 149 (InGa3)", "r²SCAN": -0.13, "HSE06": -0.35, "DD-PBE0": -0.31, "HISS": -0.12, "HSE06, relaxed": -0.36}, {"member": "cell 4, site 131 (In2Ga)", "r²SCAN": 1.45, "HSE06": 1.51, "DD-PBE0": 1.62, "HISS": 2.13, "HSE06, relaxed": 1.47}, {"member": "cell 4, site 163 (In3)", "r²SCAN": -0.03, "HSE06": -0.11, "DD-PBE0": -0.03, "HISS": 0.36, "HSE06, relaxed": -0.13}, {"member": "cell 5, site 122 (In2Ga2)", "r²SCAN": -0.51, "HSE06": -0.7, "DD-PBE0": -0.64, "HISS": -0.29, "HSE06, relaxed": -0.7}, {"member": "cell 5, site 125 (InGa2)", "r²SCAN": 0.76, "HSE06": 0.49, "DD-PBE0": 0.55, "HISS": 0.82, "HSE06, relaxed": 0.48}, {"member": "cell 6, site 76 (InGa2)", "r²SCAN": -0.16, "HSE06": -0.47, "DD-PBE0": -0.43, "HISS": -0.27, "HSE06, relaxed": -0.47}, {"member": "cell 6, site 79 (In3Ga)", "r²SCAN": -0.24, "HSE06": -0.54, "DD-PBE0": -0.51, "HISS": -0.35, "HSE06, relaxed": -0.54}, {"member": "cell 7, site 116 (Ga3)", "r²SCAN": -0.46, "HSE06": -0.61, "DD-PBE0": -0.55, "HISS": -0.21, "HSE06, relaxed": -0.63}, {"member": "cell 7, site 87 (InGa2)", "r²SCAN": -0.21, "HSE06": -0.49, "DD-PBE0": -0.42, "HISS": -0.16, "HSE06, relaxed": -0.52}, {"member": "cell 8, site 169 (In2Ga2)", "r²SCAN": -0.96, "HSE06": -1.13, "DD-PBE0": -1.07, "HISS": -0.77, "HSE06, relaxed": -1.13}, {"member": "cell 8, site 73 (In2Ga)", "r²SCAN": 0.35, "HSE06": 0.11, "DD-PBE0": 0.16, "HISS": 0.33, "HSE06, relaxed": 0.1}], "agreement": {"margin": 0.05, "all methods": {"on_each_member's_sign": {"agree": 11, "disagree": 3, "too_close_to_tell": 2}, "on_each_pair's_order": {"agree": 94, "disagree": 7, "too_close_to_tell": 19}}, "HSE06 against r²SCAN": {"on_each_member's_sign": {"agree": 11, "disagree": 0, "too_close_to_tell": 5}, "on_each_pair's_order": {"agree": 110, "disagree": 1, "too_close_to_tell": 9}, "mean_difference": -0.232, "mean_absolute_difference_as_percent_of_the_mean_size": 60.6, "mean_absolute_difference_in_changes_between_members_as_percent_of_their_mean_size": 20.4}, "DD-PBE0 against r²SCAN": {"on_each_member's_sign": {"agree": 11, "disagree": 0, "too_close_to_tell": 5}, "on_each_pair's_order": {"agree": 108, "disagree": 1, "too_close_to_tell": 11}, "mean_difference": -0.176, "mean_absolute_difference_as_percent_of_the_mean_size": 49.8, "mean_absolute_difference_in_changes_between_members_as_percent_of_their_mean_size": 23.8}, "HISS against r²SCAN": {"on_each_member's_sign": {"agree": 13, "disagree": 0, "too_close_to_tell": 3}, "on_each_pair's_order": {"agree": 94, "disagree": 7, "too_close_to_tell": 19}, "mean_difference": 0.0844, "mean_absolute_difference_as_percent_of_the_mean_size": 49.5, "mean_absolute_difference_in_changes_between_members_as_percent_of_their_mean_size": 46.0}, "HSE06, relaxed against r²SCAN": {"on_each_member's_sign": {"agree": 11, "disagree": 1, "too_close_to_tell": 4}, "on_each_pair's_order": {"agree": 110, "disagree": 1, "too_close_to_tell": 9}, "mean_difference": -0.237, "mean_absolute_difference_as_percent_of_the_mean_size": 60.8, "mean_absolute_difference_in_changes_between_members_as_percent_of_their_mean_size": 18.6}}}, {"quantity": "the formation energy at charge +1, in eV", "methods_and_checks": ["Plane-wave PAW DFT in our DFT code, in periodic amorphous cells of about 72 metal atoms that a learned potential quenched and r²SCAN relaxed. r²SCAN found the structures, and the hybrids are single points there. DD-PBE0 has 1/ε∞ of exact exchange, and HISS is a double range-separated hybrid. Each site is an O that was chosen at random, apart from its cell's others. \"HSE06, relaxed\" is no single point, but has each structure converged again in HSE06. At each charge DFT relaxed starting structures about the site. Where a first round of those gave a form of the wanted sort, with an even number of electrons, a learned potential proposed more. The lowest form of that sort was taken, which needn't be the lowest in the cell. Where hops were searched, it then settled, step by step, into any lower minimum that it reaches with its charge kept, either over less than 0.2 eV or, if that minimum is no hop away, by a way no higher than its lowest hop. The film wasn't annealed about it. At −1 it's the ion N³⁻ at the chosen O's site, or within 2.5 Å of it. At 0 that N has one hole, and at +1 it's bonded to a neighbouring O, wherever the two then lie. A lone N with two holes, or one that is bonded to several O, wasn't searched. A single hole counts as trapped if two atoms have at least 0.45 of its spin in r²SCAN, by Hirshfeld's moments. r²SCAN tends to spread a hole, and to distort the film too little about it. It may find none where a hybrid would, and the hybrids' single points may bind one too weakly. That, or a missed form, would make the correlation energy U too low. A formation energy has the Fermi level at the same method's conduction edge, counts N from ½N₂ and O from ½O₂ at rest, and has Kumagai and Oba's correction for a charge's images. A level (q/q′) is the Fermi level at which those charges' lowest forms tie. Unless they say otherwise, levels are counted from the same method's conduction edge in the perfect cell, with its atoms at rest, so a positive one is in the band. The valence edge is that cell's highest filled level, and a level under it means that the holes would rather be in the band. Two charges' forms may lie at different places, and what is calculated from both then includes the energy of that move. A site that has no such form, as one that traps nothing, has no value. At 30 sites of ten such defects in three compositions, r²SCAN's search was repeated with up to twice the starts and other random shakes. Of their 55 forms, 51 kept their energy within 0.05 eV. The other four differed by 0.3 to 0.5 eV (20 to 35% of r²SCAN's mean gap), two each way, so a search can miss a lower form. In cells four times as large, relaxed again in r²SCAN at the lower cutoff and with no new search, 55 formation energies moved by 0.13 eV, and 39 levels by 0.12 (root mean squares; both about 9% of that gap). Those of charged added O, of two holes and of two trapped electrons moved by up to 0.5. At the same structures, 16 r²SCAN levels differed in VASP by 0.04 eV, and 47 formation energies by 0.08 (root mean squares; 3 and 6% of that gap). From each method's conduction edge, 27 two-electron levels of added O, and of N, F or Cl in an O's place, lay on average 0.60 eV higher in r²SCAN than in the RPA with G₀W₀'s edge, and 0.42 higher in HSE06 (20 and 14% of G₀W₀'s gap). DD-PBE0's and HISS's differed from the RPA's by 2 and 4% of it (root mean squares). No energy or level of this defect in an amorphous film was compared with a measurement, so those and their trends with composition are unchecked. In crystals, the enthalpies of making Zn₃N₂, GaN and InN from their metals' oxides and N₂, with O₂ given off, were compared with measured ones, at 298 K and with r²SCAN's harmonic modes. HSE06's were 8% too low (0.39 eV for each N; a root mean square), which misses our bar of 0.2 eV, DD-PBE0's 8%, r²SCAN's 6% and HISS's 3%. HSE06's changes between metals were off by 22% of the measured changes, within our bar of 50%. In crystalline ZnO, the (0/−1) level's depth under the conduction edge was compared with a measured optical threshold. HSE06's was 45% too shallow (0.95 eV), which misses our bar of 0.3 eV, r²SCAN's 72%, DD-PBE0's 30% and HISS's 27%, though a threshold can overstate a level's depth. There HSE06 puts most of the neutral form's hole on N, as is observed. The level's change between oxides is unchecked. HSE06's gap of amorphous InGaZnO₄ is 21% under measured ones, and DD-PBE0's and HISS's are 8 to 9% over."], "members": [{"member": "cell 1, site 124 (InGa2)", "r²SCAN": 4.94, "HSE06": 4.85, "DD-PBE0": 5.24, "HISS": 5.26, "HSE06, relaxed": 4.88}, {"member": "cell 1, site 140 (InGa2)", "r²SCAN": 4.92, "HSE06": 5.02, "DD-PBE0": 5.46, "HISS": 5.71, "HSE06, relaxed": 5.04}, {"member": "cell 2, site 133 (InGa2)", "r²SCAN": 4.89, "HSE06": 4.8, "DD-PBE0": 5.17, "HISS": 5.03, "HSE06, relaxed": 4.89}, {"member": "cell 2, site 170 (In2Ga)", "r²SCAN": 5.39, "HSE06": 5.51, "DD-PBE0": 5.96, "HISS": 6.2, "HSE06, relaxed": 5.58}, {"member": "cell 3, site 111 (InGa2)", "r²SCAN": 4.82, "HSE06": 4.87, "DD-PBE0": 5.32, "HISS": 5.6, "HSE06, relaxed": 4.93}, {"member": "cell 3, site 149 (InGa3)", "r²SCAN": 5.61, "HSE06": 5.73, "DD-PBE0": 6.16, "HISS": 6.31, "HSE06, relaxed": 5.78}, {"member": "cell 4, site 131 (In2Ga)", "r²SCAN": 6.21, "HSE06": 6.55, "DD-PBE0": 7.04, "HISS": 7.46, "HSE06, relaxed": 6.55}, {"member": "cell 4, site 163 (In3)", "r²SCAN": 4.76, "HSE06": 4.97, "DD-PBE0": 5.42, "HISS": 5.71, "HSE06, relaxed": 4.97}, {"member": "cell 5, site 122 (In2Ga2)", "r²SCAN": 5.11, "HSE06": 5.21, "DD-PBE0": 5.65, "HISS": 5.94, "HSE06, relaxed": 5.23}, {"member": "cell 5, site 125 (InGa2)", "r²SCAN": 6.11, "HSE06": 6.24, "DD-PBE0": 6.68, "HISS": 6.93, "HSE06, relaxed": 6.27}, {"member": "cell 6, site 76 (InGa2)", "r²SCAN": 5.33, "HSE06": 5.34, "DD-PBE0": 5.77, "HISS": 5.9, "HSE06, relaxed": 5.38}, {"member": "cell 6, site 79 (In3Ga)", "r²SCAN": 5.95, "HSE06": 6.01, "DD-PBE0": 6.45, "HISS": 6.65, "HSE06, relaxed": 6.05}, {"member": "cell 7, site 116 (Ga3)", "r²SCAN": 4.59, "HSE06": 4.74, "DD-PBE0": 5.18, "HISS": 5.42, "HSE06, relaxed": 4.74}, {"member": "cell 7, site 87 (InGa2)", "r²SCAN": 5.01, "HSE06": 5.11, "DD-PBE0": 5.55, "HISS": 5.71, "HSE06, relaxed": 5.12}, {"member": "cell 8, site 169 (In2Ga2)", "r²SCAN": 4.24, "HSE06": 4.37, "DD-PBE0": 4.8, "HISS": 4.93, "HSE06, relaxed": 4.39}, {"member": "cell 8, site 73 (In2Ga)", "r²SCAN": 5.37, "HSE06": 5.43, "DD-PBE0": 5.85, "HISS": 5.97, "HSE06, relaxed": 5.46}], "agreement": {"margin": 0.05, "all methods": {"on_each_member's_sign": {"agree": 16, "disagree": 0}, "on_each_pair's_order": {"agree": 103, "disagree": 7, "too_close_to_tell": 10}}, "HSE06 against r²SCAN": {"on_each_member's_sign": {"agree": 16, "disagree": 0}, "on_each_pair's_order": {"agree": 109, "disagree": 4, "too_close_to_tell": 7}, "mean_difference": 0.0937, "mean_absolute_difference_as_percent_of_the_mean_size": 2.2, "mean_absolute_difference_in_changes_between_members_as_percent_of_their_mean_size": 17.6}, "DD-PBE0 against r²SCAN": {"on_each_member's_sign": {"agree": 16, "disagree": 0}, "on_each_pair's_order": {"agree": 108, "disagree": 5, "too_close_to_tell": 7}, "mean_difference": 0.528, "mean_absolute_difference_as_percent_of_the_mean_size": 10.2, "mean_absolute_difference_in_changes_between_members_as_percent_of_their_mean_size": 21.2}, "HISS against r²SCAN": {"on_each_member's_sign": {"agree": 16, "disagree": 0}, "on_each_pair's_order": {"agree": 103, "disagree": 7, "too_close_to_tell": 10}, "mean_difference": 0.717, "mean_absolute_difference_as_percent_of_the_mean_size": 13.8, "mean_absolute_difference_in_changes_between_members_as_percent_of_their_mean_size": 41.3}, "HSE06, relaxed against r²SCAN": {"on_each_member's_sign": {"agree": 16, "disagree": 0}, "on_each_pair's_order": {"agree": 110, "disagree": 2, "too_close_to_tell": 8}, "mean_difference": 0.126, "mean_absolute_difference_as_percent_of_the_mean_size": 2.6, "mean_absolute_difference_in_changes_between_members_as_percent_of_their_mean_size": 15.3}}}, {"quantity": "the formation energy at charge 0, in eV", "methods_and_checks": ["Plane-wave PAW DFT in our DFT code, in periodic amorphous cells of about 72 metal atoms that a learned potential quenched and r²SCAN relaxed. r²SCAN found the structures, and the hybrids are single points there. DD-PBE0 has 1/ε∞ of exact exchange, and HISS is a double range-separated hybrid. Each site is an O that was chosen at random, apart from its cell's others. \"HSE06, relaxed\" is no single point, but has each structure converged again in HSE06. At each charge DFT relaxed starting structures about the site. Where a first round of those gave a form of the wanted sort, with an even number of electrons, a learned potential proposed more. The lowest form of that sort was taken, which needn't be the lowest in the cell. Where hops were searched, it then settled, step by step, into any lower minimum that it reaches with its charge kept, either over less than 0.2 eV or, if that minimum is no hop away, by a way no higher than its lowest hop. The film wasn't annealed about it. At −1 it's the ion N³⁻ at the chosen O's site, or within 2.5 Å of it. At 0 that N has one hole, and at +1 it's bonded to a neighbouring O, wherever the two then lie. A lone N with two holes, or one that is bonded to several O, wasn't searched. A single hole counts as trapped if two atoms have at least 0.45 of its spin in r²SCAN, by Hirshfeld's moments. r²SCAN tends to spread a hole, and to distort the film too little about it. It may find none where a hybrid would, and the hybrids' single points may bind one too weakly. That, or a missed form, would make the correlation energy U too low. A formation energy has the Fermi level at the same method's conduction edge, counts N from ½N₂ and O from ½O₂ at rest, and has Kumagai and Oba's correction for a charge's images. A level (q/q′) is the Fermi level at which those charges' lowest forms tie. Unless they say otherwise, levels are counted from the same method's conduction edge in the perfect cell, with its atoms at rest, so a positive one is in the band. The valence edge is that cell's highest filled level, and a level under it means that the holes would rather be in the band. Two charges' forms may lie at different places, and what is calculated from both then includes the energy of that move. A site that has no such form, as one that traps nothing, has no value. At 30 sites of ten such defects in three compositions, r²SCAN's search was repeated with up to twice the starts and other random shakes. Of their 55 forms, 51 kept their energy within 0.05 eV. The other four differed by 0.3 to 0.5 eV (20 to 35% of r²SCAN's mean gap), two each way, so a search can miss a lower form. In cells four times as large, relaxed again in r²SCAN at the lower cutoff and with no new search, 55 formation energies moved by 0.13 eV, and 39 levels by 0.12 (root mean squares; both about 9% of that gap). Those of charged added O, of two holes and of two trapped electrons moved by up to 0.5. At the same structures, 16 r²SCAN levels differed in VASP by 0.04 eV, and 47 formation energies by 0.08 (root mean squares; 3 and 6% of that gap). From each method's conduction edge, 27 two-electron levels of added O, and of N, F or Cl in an O's place, lay on average 0.60 eV higher in r²SCAN than in the RPA with G₀W₀'s edge, and 0.42 higher in HSE06 (20 and 14% of G₀W₀'s gap). DD-PBE0's and HISS's differed from the RPA's by 2 and 4% of it (root mean squares). No energy or level of this defect in an amorphous film was compared with a measurement, so those and their trends with composition are unchecked. In crystals, the enthalpies of making Zn₃N₂, GaN and InN from their metals' oxides and N₂, with O₂ given off, were compared with measured ones, at 298 K and with r²SCAN's harmonic modes. HSE06's were 8% too low (0.39 eV for each N; a root mean square), which misses our bar of 0.2 eV, DD-PBE0's 8%, r²SCAN's 6% and HISS's 3%. HSE06's changes between metals were off by 22% of the measured changes, within our bar of 50%. In crystalline ZnO, the (0/−1) level's depth under the conduction edge was compared with a measured optical threshold. HSE06's was 45% too shallow (0.95 eV), which misses our bar of 0.3 eV, r²SCAN's 72%, DD-PBE0's 30% and HISS's 27%, though a threshold can overstate a level's depth. There HSE06 puts most of the neutral form's hole on N, as is observed. The level's change between oxides is unchecked. HSE06's gap of amorphous InGaZnO₄ is 21% under measured ones, and DD-PBE0's and HISS's are 8 to 9% over."], "members": [{"member": "cell 1, site 124 (InGa2)", "r²SCAN": 4.25, "HSE06": 4.32, "DD-PBE0": 4.32, "HISS": 4.38, "HSE06, relaxed": 4.32}, {"member": "cell 1, site 140 (InGa2)", "r²SCAN": 4.54, "HSE06": 4.61, "DD-PBE0": 4.62, "HISS": 4.7, "HSE06, relaxed": 4.62}, {"member": "cell 2, site 133 (InGa2)", "r²SCAN": 4.52, "HSE06": 4.59, "DD-PBE0": 4.59, "HISS": 4.66, "HSE06, relaxed": 4.59}, {"member": "cell 2, site 170 (In2Ga)", "r²SCAN": 4.78, "HSE06": 4.84, "DD-PBE0": 4.85, "HISS": 4.94, "HSE06, relaxed": 4.84}, {"member": "cell 3, site 111 (InGa2)", "r²SCAN": 4.46, "HSE06": 4.54, "DD-PBE0": 4.54, "HISS": 4.62, "HSE06, relaxed": 4.54}, {"member": "cell 3, site 149 (InGa3)", "note": "Its own metals are InGa2.", "r²SCAN": 4.93, "HSE06": 4.97, "DD-PBE0": 4.98, "HISS": 5.05, "HSE06, relaxed": 4.97}, {"member": "cell 4, site 131 (In2Ga)", "r²SCAN": 4.61, "HSE06": 4.64, "DD-PBE0": 4.64, "HISS": 4.7, "HSE06, relaxed": 4.64}, {"member": "cell 4, site 163 (In3)", "r²SCAN": 4.62, "HSE06": 4.65, "DD-PBE0": 4.65, "HISS": 4.73, "HSE06, relaxed": 4.64}, {"member": "cell 5, site 122 (In2Ga2)", "note": "Its own metals are InGa2.", "r²SCAN": 4.73, "HSE06": 4.76, "DD-PBE0": 4.76, "HISS": 4.81, "HSE06, relaxed": 4.75}, {"member": "cell 5, site 125 (InGa2)", "r²SCAN": 4.61, "HSE06": 4.69, "DD-PBE0": 4.7, "HISS": 4.79, "HSE06, relaxed": 4.69}, {"member": "cell 6, site 76 (InGa2)", "r²SCAN": 4.9, "HSE06": 4.97, "DD-PBE0": 4.98, "HISS": 5.07, "HSE06, relaxed": 4.97}, {"member": "cell 6, site 79 (In3Ga)", "note": "Its own metals are In3.", "r²SCAN": 4.77, "HSE06": 4.82, "DD-PBE0": 4.82, "HISS": 4.91, "HSE06, relaxed": 4.82}, {"member": "cell 7, site 116 (Ga3)", "r²SCAN": 4.49, "HSE06": 4.59, "DD-PBE0": 4.6, "HISS": 4.72, "HSE06, relaxed": 4.57}, {"member": "cell 7, site 87 (InGa2)", "r²SCAN": 4.54, "HSE06": 4.62, "DD-PBE0": 4.6, "HISS": 4.62, "HSE06, relaxed": 4.61}, {"member": "cell 8, site 169 (In2Ga2)", "note": "Its own metals are In2Ga.", "r²SCAN": 4.72, "HSE06": 4.79, "DD-PBE0": 4.8, "HISS": 4.87, "HSE06, relaxed": 4.78}, {"member": "cell 8, site 73 (In2Ga)", "r²SCAN": 4.54, "HSE06": 4.59, "DD-PBE0": 4.59, "HISS": 4.65, "HSE06, relaxed": 4.58}], "agreement": {"margin": 0.05, "all methods": {"on_each_member's_sign": {"agree": 16, "disagree": 0}, "on_each_pair's_order": {"agree": 86, "disagree": 0, "too_close_to_tell": 34}}, "HSE06 against r²SCAN": {"on_each_member's_sign": {"agree": 16, "disagree": 0}, "on_each_pair's_order": {"agree": 90, "disagree": 0, "too_close_to_tell": 30}, "mean_difference": 0.0612, "mean_absolute_difference_as_percent_of_the_mean_size": 1.3, "mean_absolute_difference_in_changes_between_members_as_percent_of_their_mean_size": 12.1}, "DD-PBE0 against r²SCAN": {"on_each_member's_sign": {"agree": 16, "disagree": 0}, "on_each_pair's_order": {"agree": 89, "disagree": 0, "too_close_to_tell": 31}, "mean_difference": 0.0644, "mean_absolute_difference_as_percent_of_the_mean_size": 1.4, "mean_absolute_difference_in_changes_between_members_as_percent_of_their_mean_size": 13.4}, "HISS against r²SCAN": {"on_each_member's_sign": {"agree": 16, "disagree": 0}, "on_each_pair's_order": {"agree": 90, "disagree": 0, "too_close_to_tell": 30}, "mean_difference": 0.138, "mean_absolute_difference_as_percent_of_the_mean_size": 3.0, "mean_absolute_difference_in_changes_between_members_as_percent_of_their_mean_size": 23.0}, "HSE06, relaxed against r²SCAN": {"on_each_member's_sign": {"agree": 16, "disagree": 0}, "on_each_pair's_order": {"agree": 92, "disagree": 0, "too_close_to_tell": 28}, "mean_difference": 0.0575, "mean_absolute_difference_as_percent_of_the_mean_size": 1.2, "mean_absolute_difference_in_changes_between_members_as_percent_of_their_mean_size": 12.3}}}, {"quantity": "the formation energy at charge −1, in eV", "methods_and_checks": ["Plane-wave PAW DFT in our DFT code, in periodic amorphous cells of about 72 metal atoms that a learned potential quenched and r²SCAN relaxed. r²SCAN found the structures, and the hybrids are single points there. DD-PBE0 has 1/ε∞ of exact exchange, and HISS is a double range-separated hybrid. Each site is an O that was chosen at random, apart from its cell's others. \"HSE06, relaxed\" is no single point, but has each structure converged again in HSE06. At each charge DFT relaxed starting structures about the site. Where a first round of those gave a form of the wanted sort, with an even number of electrons, a learned potential proposed more. The lowest form of that sort was taken, which needn't be the lowest in the cell. Where hops were searched, it then settled, step by step, into any lower minimum that it reaches with its charge kept, either over less than 0.2 eV or, if that minimum is no hop away, by a way no higher than its lowest hop. The film wasn't annealed about it. At −1 it's the ion N³⁻ at the chosen O's site, or within 2.5 Å of it. At 0 that N has one hole, and at +1 it's bonded to a neighbouring O, wherever the two then lie. A lone N with two holes, or one that is bonded to several O, wasn't searched. A single hole counts as trapped if two atoms have at least 0.45 of its spin in r²SCAN, by Hirshfeld's moments. r²SCAN tends to spread a hole, and to distort the film too little about it. It may find none where a hybrid would, and the hybrids' single points may bind one too weakly. That, or a missed form, would make the correlation energy U too low. A formation energy has the Fermi level at the same method's conduction edge, counts N from ½N₂ and O from ½O₂ at rest, and has Kumagai and Oba's correction for a charge's images. A level (q/q′) is the Fermi level at which those charges' lowest forms tie. Unless they say otherwise, levels are counted from the same method's conduction edge in the perfect cell, with its atoms at rest, so a positive one is in the band. The valence edge is that cell's highest filled level, and a level under it means that the holes would rather be in the band. Two charges' forms may lie at different places, and what is calculated from both then includes the energy of that move. A site that has no such form, as one that traps nothing, has no value. At 30 sites of ten such defects in three compositions, r²SCAN's search was repeated with up to twice the starts and other random shakes. Of their 55 forms, 51 kept their energy within 0.05 eV. The other four differed by 0.3 to 0.5 eV (20 to 35% of r²SCAN's mean gap), two each way, so a search can miss a lower form. In cells four times as large, relaxed again in r²SCAN at the lower cutoff and with no new search, 55 formation energies moved by 0.13 eV, and 39 levels by 0.12 (root mean squares; both about 9% of that gap). Those of charged added O, of two holes and of two trapped electrons moved by up to 0.5. At the same structures, 16 r²SCAN levels differed in VASP by 0.04 eV, and 47 formation energies by 0.08 (root mean squares; 3 and 6% of that gap). From each method's conduction edge, 27 two-electron levels of added O, and of N, F or Cl in an O's place, lay on average 0.60 eV higher in r²SCAN than in the RPA with G₀W₀'s edge, and 0.42 higher in HSE06 (20 and 14% of G₀W₀'s gap). DD-PBE0's and HISS's differed from the RPA's by 2 and 4% of it (root mean squares). No energy or level of this defect in an amorphous film was compared with a measurement, so those and their trends with composition are unchecked. In crystals, the enthalpies of making Zn₃N₂, GaN and InN from their metals' oxides and N₂, with O₂ given off, were compared with measured ones, at 298 K and with r²SCAN's harmonic modes. HSE06's were 8% too low (0.39 eV for each N; a root mean square), which misses our bar of 0.2 eV, DD-PBE0's 8%, r²SCAN's 6% and HISS's 3%. HSE06's changes between metals were off by 22% of the measured changes, within our bar of 50%. In crystalline ZnO, the (0/−1) level's depth under the conduction edge was compared with a measured optical threshold. HSE06's was 45% too shallow (0.95 eV), which misses our bar of 0.3 eV, r²SCAN's 72%, DD-PBE0's 30% and HISS's 27%, though a threshold can overstate a level's depth. There HSE06 puts most of the neutral form's hole on N, as is observed. The level's change between oxides is unchecked. HSE06's gap of amorphous InGaZnO₄ is 21% under measured ones, and DD-PBE0's and HISS's are 8 to 9% over."], "members": [{"member": "cell 1, site 124 (InGa2)", "note": "Its own metals are InGa3. ", "r²SCAN": 3.62, "HSE06": 3.41, "DD-PBE0": 3.05, "HISS": 3.25, "HSE06, relaxed": 3.37}, {"member": "cell 1, site 140 (InGa2)", "note": "Its own metals are InGa3.", "r²SCAN": 4.38, "HSE06": 4.16, "DD-PBE0": 3.8, "HISS": 4.02, "HSE06, relaxed": 4.13}, {"member": "cell 2, site 133 (InGa2)", "note": "Its own metals are In2Ga2. ", "r²SCAN": 3.63, "HSE06": 3.49, "DD-PBE0": 3.13, "HISS": 3.39, "HSE06, relaxed": 3.46}, {"member": "cell 2, site 170 (In2Ga)", "note": "Its own metals are In2Ga2.", "r²SCAN": 4.17, "HSE06": 3.95, "DD-PBE0": 3.6, "HISS": 3.9, "HSE06, relaxed": 3.91}, {"member": "cell 3, site 111 (InGa2)", "r²SCAN": 4.34, "HSE06": 4.16, "DD-PBE0": 3.79, "HISS": 3.97, "HSE06, relaxed": 4.11}, {"member": "cell 3, site 149 (InGa3)", "r²SCAN": 4.11, "HSE06": 3.87, "DD-PBE0": 3.49, "HISS": 3.67, "HSE06, relaxed": 3.81}, {"member": "cell 4, site 131 (In2Ga)", "r²SCAN": 4.45, "HSE06": 4.24, "DD-PBE0": 3.87, "HISS": 4.07, "HSE06, relaxed": 4.2}, {"member": "cell 4, site 163 (In3)", "r²SCAN": 4.44, "HSE06": 4.22, "DD-PBE0": 3.86, "HISS": 4.11, "HSE06, relaxed": 4.18}, {"member": "cell 5, site 122 (In2Ga2)", "r²SCAN": 3.85, "HSE06": 3.6, "DD-PBE0": 3.22, "HISS": 3.38, "HSE06, relaxed": 3.57}, {"member": "cell 5, site 125 (InGa2)", "note": "Its own metals are In2Ga2.", "r²SCAN": 3.86, "HSE06": 3.63, "DD-PBE0": 3.26, "HISS": 3.47, "HSE06, relaxed": 3.58}, {"member": "cell 6, site 76 (InGa2)", "note": "Its own metals are InGa3.", "r²SCAN": 4.31, "HSE06": 4.13, "DD-PBE0": 3.76, "HISS": 3.97, "HSE06, relaxed": 4.09}, {"member": "cell 6, site 79 (In3Ga)", "r²SCAN": 3.35, "HSE06": 3.08, "DD-PBE0": 2.69, "HISS": 2.82, "HSE06, relaxed": 3.05}, {"member": "cell 7, site 116 (Ga3)", "r²SCAN": 3.93, "HSE06": 3.83, "DD-PBE0": 3.48, "HISS": 3.81, "HSE06, relaxed": 3.77}, {"member": "cell 7, site 87 (InGa2)", "note": "Its own metals are InGa3.", "r²SCAN": 3.86, "HSE06": 3.62, "DD-PBE0": 3.23, "HISS": 3.37, "HSE06, relaxed": 3.59}, {"member": "cell 8, site 169 (In2Ga2)", "r²SCAN": 4.24, "HSE06": 4.08, "DD-PBE0": 3.73, "HISS": 4.03, "HSE06, relaxed": 4.04}, {"member": "cell 8, site 73 (In2Ga)", "r²SCAN": 4.06, "HSE06": 3.86, "DD-PBE0": 3.48, "HISS": 3.67, "HSE06, relaxed": 3.81}], "agreement": {"margin": 0.05, "all methods": {"on_each_member's_sign": {"agree": 16, "disagree": 0}, "on_each_pair's_order": {"agree": 101, "disagree": 4, "too_close_to_tell": 15}}, "HSE06 against r²SCAN": {"on_each_member's_sign": {"agree": 16, "disagree": 0}, "on_each_pair's_order": {"agree": 108, "disagree": 0, "too_close_to_tell": 12}, "mean_difference": -0.204, "mean_absolute_difference_as_percent_of_the_mean_size": 5.1, "mean_absolute_difference_in_changes_between_members_as_percent_of_their_mean_size": 12.9}, "DD-PBE0 against r²SCAN": {"on_each_member's_sign": {"agree": 16, "disagree": 0}, "on_each_pair's_order": {"agree": 108, "disagree": 0, "too_close_to_tell": 12}, "mean_difference": -0.573, "mean_absolute_difference_as_percent_of_the_mean_size": 14.2, "mean_absolute_difference_in_changes_between_members_as_percent_of_their_mean_size": 15.8}, "HISS against r²SCAN": {"on_each_member's_sign": {"agree": 16, "disagree": 0}, "on_each_pair's_order": {"agree": 102, "disagree": 4, "too_close_to_tell": 14}, "mean_difference": -0.356, "mean_absolute_difference_as_percent_of_the_mean_size": 8.8, "mean_absolute_difference_in_changes_between_members_as_percent_of_their_mean_size": 31.9}, "HSE06, relaxed against r²SCAN": {"on_each_member's_sign": {"agree": 16, "disagree": 0}, "on_each_pair's_order": {"agree": 107, "disagree": 0, "too_close_to_tell": 13}, "mean_difference": -0.246, "mean_absolute_difference_as_percent_of_the_mean_size": 6.1, "mean_absolute_difference_in_changes_between_members_as_percent_of_their_mean_size": 12.2}}}, {"quantity": "the energy of filling the same site's vacancy from ½N₂, from charge 0 to −1, with electrons at the conduction edge, in eV", "methods_and_checks": ["Plane-wave PAW DFT in our DFT code, in periodic amorphous cells of about 72 metal atoms that a learned potential quenched and r²SCAN relaxed. r²SCAN found the structures, and the hybrids are single points there. DD-PBE0 has 1/ε∞ of exact exchange, and HISS is a double range-separated hybrid. Each site is an O that was chosen at random, apart from its cell's others. \"HSE06, relaxed\" is no single point, but has each structure converged again in HSE06. At each charge DFT relaxed starting structures about the site. Where a first round of those gave a form of the wanted sort, with an even number of electrons, a learned potential proposed more. The lowest form of that sort was taken, which needn't be the lowest in the cell. Where hops were searched, it then settled, step by step, into any lower minimum that it reaches with its charge kept, either over less than 0.2 eV or, if that minimum is no hop away, by a way no higher than its lowest hop. The film wasn't annealed about it. At −1 it's the ion N³⁻ at the chosen O's site, or within 2.5 Å of it. At 0 that N has one hole, and at +1 it's bonded to a neighbouring O, wherever the two then lie. A lone N with two holes, or one that is bonded to several O, wasn't searched. A single hole counts as trapped if two atoms have at least 0.45 of its spin in r²SCAN, by Hirshfeld's moments. r²SCAN tends to spread a hole, and to distort the film too little about it. It may find none where a hybrid would, and the hybrids' single points may bind one too weakly. That, or a missed form, would make the correlation energy U too low. A formation energy has the Fermi level at the same method's conduction edge, counts N from ½N₂ and O from ½O₂ at rest, and has Kumagai and Oba's correction for a charge's images. A level (q/q′) is the Fermi level at which those charges' lowest forms tie. Unless they say otherwise, levels are counted from the same method's conduction edge in the perfect cell, with its atoms at rest, so a positive one is in the band. The valence edge is that cell's highest filled level, and a level under it means that the holes would rather be in the band. Two charges' forms may lie at different places, and what is calculated from both then includes the energy of that move. A site that has no such form, as one that traps nothing, has no value. At 30 sites of ten such defects in three compositions, r²SCAN's search was repeated with up to twice the starts and other random shakes. Of their 55 forms, 51 kept their energy within 0.05 eV. The other four differed by 0.3 to 0.5 eV (20 to 35% of r²SCAN's mean gap), two each way, so a search can miss a lower form. In cells four times as large, relaxed again in r²SCAN at the lower cutoff and with no new search, 55 formation energies moved by 0.13 eV, and 39 levels by 0.12 (root mean squares; both about 9% of that gap). Those of charged added O, of two holes and of two trapped electrons moved by up to 0.5. At the same structures, 16 r²SCAN levels differed in VASP by 0.04 eV, and 47 formation energies by 0.08 (root mean squares; 3 and 6% of that gap). From each method's conduction edge, 27 two-electron levels of added O, and of N, F or Cl in an O's place, lay on average 0.60 eV higher in r²SCAN than in the RPA with G₀W₀'s edge, and 0.42 higher in HSE06 (20 and 14% of G₀W₀'s gap). DD-PBE0's and HISS's differed from the RPA's by 2 and 4% of it (root mean squares). No energy or level of this defect in an amorphous film was compared with a measurement, so those and their trends with composition are unchecked. In crystals, the enthalpies of making Zn₃N₂, GaN and InN from their metals' oxides and N₂, with O₂ given off, were compared with measured ones, at 298 K and with r²SCAN's harmonic modes. HSE06's were 8% too low (0.39 eV for each N; a root mean square), which misses our bar of 0.2 eV, DD-PBE0's 8%, r²SCAN's 6% and HISS's 3%. HSE06's changes between metals were off by 22% of the measured changes, within our bar of 50%. In crystalline ZnO, the (0/−1) level's depth under the conduction edge was compared with a measured optical threshold. HSE06's was 45% too shallow (0.95 eV), which misses our bar of 0.3 eV, r²SCAN's 72%, DD-PBE0's 30% and HISS's 27%, though a threshold can overstate a level's depth. There HSE06 puts most of the neutral form's hole on N, as is observed. The level's change between oxides is unchecked. HSE06's gap of amorphous InGaZnO₄ is 21% under measured ones, and DD-PBE0's and HISS's are 8 to 9% over."], "members": [{"member": "cell 1, site 140 (InGa2)", "r²SCAN": 0.58, "HSE06": 0.55, "DD-PBE0": 0.1, "HISS": -0.12, "HSE06, relaxed": 0.52}, {"member": "cell 2, site 170 (In2Ga)", "r²SCAN": 1.19, "HSE06": 1.13, "DD-PBE0": 0.7, "HISS": 0.55, "HSE06, relaxed": 1.1}, {"member": "cell 3, site 111 (InGa2)", "r²SCAN": 0.25, "HSE06": 0.17, "DD-PBE0": -0.28, "HISS": -0.55, "HSE06, relaxed": 0.11}, {"member": "cell 3, site 149 (InGa3)", "r²SCAN": 0.52, "HSE06": 0.56, "DD-PBE0": 0.13, "HISS": 0.02, "HSE06, relaxed": 0.48}, {"member": "cell 4, site 131 (In2Ga)", "r²SCAN": 0.39, "HSE06": 0.32, "DD-PBE0": -0.11, "HISS": -0.34}, {"member": "cell 4, site 163 (In3)", "r²SCAN": 1.22, "HSE06": 1.19, "DD-PBE0": 0.77, "HISS": 0.6, "HSE06, relaxed": 1.15}, {"member": "cell 5, site 122 (In2Ga2)", "r²SCAN": -0.38, "HSE06": -0.52, "DD-PBE0": -1.01, "HISS": -1.45, "HSE06, relaxed": -0.51}, {"member": "cell 5, site 125 (InGa2)", "r²SCAN": 0.07, "HSE06": -0.12, "DD-PBE0": -0.58, "HISS": -0.98, "HSE06, relaxed": -0.17}, {"member": "cell 6, site 76 (InGa2)", "r²SCAN": 0.29, "HSE06": 0.3, "DD-PBE0": -0.13, "HISS": -0.3, "HSE06, relaxed": 0.27}, {"member": "cell 6, site 79 (In3Ga)", "r²SCAN": -0.06, "HSE06": -0.12, "DD-PBE0": -0.58, "HISS": -0.84, "HSE06, relaxed": -0.16}, {"member": "cell 7, site 116 (Ga3)", "r²SCAN": -0.23, "HSE06": -0.19, "DD-PBE0": -0.61, "HISS": -0.74, "HSE06, relaxed": -0.25}, {"member": "cell 7, site 87 (InGa2)", "r²SCAN": 0.89, "HSE06": 0.84, "DD-PBE0": 0.4, "HISS": 0.22, "HSE06, relaxed": 0.81}, {"member": "cell 8, site 169 (In2Ga2)", "r²SCAN": 0.88, "HSE06": 0.84, "DD-PBE0": 0.39, "HISS": 0.18, "HSE06, relaxed": 0.81}, {"member": "cell 8, site 73 (In2Ga)", "r²SCAN": -0.04, "HSE06": -0.07, "DD-PBE0": -0.5, "HISS": -0.75, "HSE06, relaxed": -0.12}], "agreement": {"margin": 0.05, "all methods": {"on_each_member's_sign": {"agree": 7, "disagree": 5, "too_close_to_tell": 2}, "on_each_pair's_order": {"agree": 80, "disagree": 5, "too_close_to_tell": 6}}, "HSE06 against r²SCAN": {"on_each_member's_sign": {"agree": 12, "disagree": 1, "too_close_to_tell": 1}, "on_each_pair's_order": {"agree": 83, "disagree": 0, "too_close_to_tell": 8}, "mean_difference": -0.0493, "mean_absolute_difference_as_percent_of_the_mean_size": 12.4, "mean_absolute_difference_in_changes_between_members_as_percent_of_their_mean_size": 11.5}, "DD-PBE0 against r²SCAN": {"on_each_member's_sign": {"agree": 9, "disagree": 4, "too_close_to_tell": 1}, "on_each_pair's_order": {"agree": 81, "disagree": 1, "too_close_to_tell": 9}, "mean_difference": -0.491, "mean_absolute_difference_as_percent_of_the_mean_size": 98.4, "mean_absolute_difference_in_changes_between_members_as_percent_of_their_mean_size": 14.3}, "HISS against r²SCAN": {"on_each_member's_sign": {"agree": 7, "disagree": 5, "too_close_to_tell": 2}, "on_each_pair's_order": {"agree": 80, "disagree": 5, "too_close_to_tell": 6}, "mean_difference": -0.719, "mean_absolute_difference_as_percent_of_the_mean_size": 144.1, "mean_absolute_difference_in_changes_between_members_as_percent_of_their_mean_size": 30.9}, "HSE06, relaxed against r²SCAN": {"on_each_member's_sign": {"agree": 11, "disagree": 1, "too_close_to_tell": 1}, "on_each_pair's_order": {"agree": 71, "disagree": 0, "too_close_to_tell": 7}, "mean_difference": -0.0877, "mean_absolute_difference_as_percent_of_the_mean_size": 17.3, "mean_absolute_difference_in_changes_between_members_as_percent_of_their_mean_size": 10.0}}}, {"quantity": "the energy of filling the same site's vacancy from ½N₂, from charge +2 to −1, with electrons at the conduction edge, in eV", "methods_and_checks": ["Plane-wave PAW DFT in our DFT code, in periodic amorphous cells of about 72 metal atoms that a learned potential quenched and r²SCAN relaxed. r²SCAN found the structures, and the hybrids are single points there. DD-PBE0 has 1/ε∞ of exact exchange, and HISS is a double range-separated hybrid. Each site is an O that was chosen at random, apart from its cell's others. \"HSE06, relaxed\" is no single point, but has each structure converged again in HSE06. At each charge DFT relaxed starting structures about the site. Where a first round of those gave a form of the wanted sort, with an even number of electrons, a learned potential proposed more. The lowest form of that sort was taken, which needn't be the lowest in the cell. Where hops were searched, it then settled, step by step, into any lower minimum that it reaches with its charge kept, either over less than 0.2 eV or, if that minimum is no hop away, by a way no higher than its lowest hop. The film wasn't annealed about it. At −1 it's the ion N³⁻ at the chosen O's site, or within 2.5 Å of it. At 0 that N has one hole, and at +1 it's bonded to a neighbouring O, wherever the two then lie. A lone N with two holes, or one that is bonded to several O, wasn't searched. A single hole counts as trapped if two atoms have at least 0.45 of its spin in r²SCAN, by Hirshfeld's moments. r²SCAN tends to spread a hole, and to distort the film too little about it. It may find none where a hybrid would, and the hybrids' single points may bind one too weakly. That, or a missed form, would make the correlation energy U too low. A formation energy has the Fermi level at the same method's conduction edge, counts N from ½N₂ and O from ½O₂ at rest, and has Kumagai and Oba's correction for a charge's images. A level (q/q′) is the Fermi level at which those charges' lowest forms tie. Unless they say otherwise, levels are counted from the same method's conduction edge in the perfect cell, with its atoms at rest, so a positive one is in the band. The valence edge is that cell's highest filled level, and a level under it means that the holes would rather be in the band. Two charges' forms may lie at different places, and what is calculated from both then includes the energy of that move. A site that has no such form, as one that traps nothing, has no value. At 30 sites of ten such defects in three compositions, r²SCAN's search was repeated with up to twice the starts and other random shakes. Of their 55 forms, 51 kept their energy within 0.05 eV. The other four differed by 0.3 to 0.5 eV (20 to 35% of r²SCAN's mean gap), two each way, so a search can miss a lower form. In cells four times as large, relaxed again in r²SCAN at the lower cutoff and with no new search, 55 formation energies moved by 0.13 eV, and 39 levels by 0.12 (root mean squares; both about 9% of that gap). Those of charged added O, of two holes and of two trapped electrons moved by up to 0.5. At the same structures, 16 r²SCAN levels differed in VASP by 0.04 eV, and 47 formation energies by 0.08 (root mean squares; 3 and 6% of that gap). From each method's conduction edge, 27 two-electron levels of added O, and of N, F or Cl in an O's place, lay on average 0.60 eV higher in r²SCAN than in the RPA with G₀W₀'s edge, and 0.42 higher in HSE06 (20 and 14% of G₀W₀'s gap). DD-PBE0's and HISS's differed from the RPA's by 2 and 4% of it (root mean squares). No energy or level of this defect in an amorphous film was compared with a measurement, so those and their trends with composition are unchecked. In crystals, the enthalpies of making Zn₃N₂, GaN and InN from their metals' oxides and N₂, with O₂ given off, were compared with measured ones, at 298 K and with r²SCAN's harmonic modes. HSE06's were 8% too low (0.39 eV for each N; a root mean square), which misses our bar of 0.2 eV, DD-PBE0's 8%, r²SCAN's 6% and HISS's 3%. HSE06's changes between metals were off by 22% of the measured changes, within our bar of 50%. In crystalline ZnO, the (0/−1) level's depth under the conduction edge was compared with a measured optical threshold. HSE06's was 45% too shallow (0.95 eV), which misses our bar of 0.3 eV, r²SCAN's 72%, DD-PBE0's 30% and HISS's 27%, though a threshold can overstate a level's depth. There HSE06 puts most of the neutral form's hole on N, as is observed. The level's change between oxides is unchecked. HSE06's gap of amorphous InGaZnO₄ is 21% under measured ones, and DD-PBE0's and HISS's are 8 to 9% over."], "members": [{"member": "cell 1, site 140 (InGa2)", "r²SCAN": 1.67, "HSE06": 1.33, "DD-PBE0": 0.15, "HISS": 0.21, "HSE06, relaxed": 1.23}, {"member": "cell 2, site 170 (In2Ga)", "r²SCAN": 1.45, "HSE06": 1.07, "DD-PBE0": -0.13, "HISS": -0.12, "HSE06, relaxed": 0.91}, {"member": "cell 3, site 111 (InGa2)", "r²SCAN": 0.75, "HSE06": 0.45, "DD-PBE0": -0.72, "HISS": -0.62, "HSE06, relaxed": 0.33}, {"member": "cell 3, site 149 (InGa3)", "r²SCAN": 1.07, "HSE06": 0.77, "DD-PBE0": -0.43, "HISS": -0.39, "HSE06, relaxed": 0.63}, {"member": "cell 4, site 131 (In2Ga)", "r²SCAN": 1.41, "HSE06": 0.95, "DD-PBE0": -0.28, "HISS": -0.39, "HSE06, relaxed": 0.85}, {"member": "cell 4, site 163 (In3)", "r²SCAN": 0.57, "HSE06": -0.03, "DD-PBE0": -1.29, "HISS": -1.52, "HSE06, relaxed": -0.12}, {"member": "cell 5, site 122 (In2Ga2)", "r²SCAN": -0.27, "HSE06": -0.7, "DD-PBE0": -1.93, "HISS": -2.03, "HSE06, relaxed": -0.81}, {"member": "cell 5, site 125 (InGa2)", "r²SCAN": -0.24, "HSE06": -0.84, "DD-PBE0": -2.09, "HISS": -2.45, "HSE06, relaxed": -0.97}, {"member": "cell 6, site 76 (InGa2)", "r²SCAN": 1.42, "HSE06": 1.02, "DD-PBE0": -0.19, "HISS": -0.2, "HSE06, relaxed": 0.9}, {"member": "cell 6, site 79 (In3Ga)", "r²SCAN": -1.13, "HSE06": -1.59, "DD-PBE0": -2.84, "HISS": -3.0, "HSE06, relaxed": -1.72}, {"member": "cell 7, site 116 (Ga3)", "r²SCAN": 0.44, "HSE06": 0.04, "DD-PBE0": -1.18, "HISS": -1.22, "HSE06, relaxed": -0.08}, {"member": "cell 7, site 87 (InGa2)", "r²SCAN": -0.32, "HSE06": -0.85, "DD-PBE0": -2.1, "HISS": -2.25}, {"member": "cell 8, site 169 (In2Ga2)", "r²SCAN": 1.95, "HSE06": 1.42, "DD-PBE0": 0.2, "HISS": 0.12, "HSE06, relaxed": 1.3}, {"member": "cell 8, site 73 (In2Ga)", "r²SCAN": -0.47, "HSE06": -0.86, "DD-PBE0": -2.1, "HISS": -2.31, "HSE06, relaxed": -0.98}], "agreement": {"margin": 0.05, "all methods": {"on_each_member's_sign": {"agree": 7, "disagree": 7}, "on_each_pair's_order": {"agree": 80, "disagree": 4, "too_close_to_tell": 7}}, "HSE06 against r²SCAN": {"on_each_member's_sign": {"agree": 12, "disagree": 0, "too_close_to_tell": 2}, "on_each_pair's_order": {"agree": 82, "disagree": 1, "too_close_to_tell": 8}, "mean_difference": -0.437, "mean_absolute_difference_as_percent_of_the_mean_size": 46.5, "mean_absolute_difference_in_changes_between_members_as_percent_of_their_mean_size": 10.3}, "DD-PBE0 against r²SCAN": {"on_each_member's_sign": {"agree": 7, "disagree": 7}, "on_each_pair's_order": {"agree": 81, "disagree": 1, "too_close_to_tell": 9}, "mean_difference": -1.66, "mean_absolute_difference_as_percent_of_the_mean_size": 176.5, "mean_absolute_difference_in_changes_between_members_as_percent_of_their_mean_size": 13.0}, "HISS against r²SCAN": {"on_each_member's_sign": {"agree": 7, "disagree": 7}, "on_each_pair's_order": {"agree": 81, "disagree": 4, "too_close_to_tell": 6}, "mean_difference": -1.75, "mean_absolute_difference_as_percent_of_the_mean_size": 185.9, "mean_absolute_difference_in_changes_between_members_as_percent_of_their_mean_size": 25.4}, "HSE06, relaxed against r²SCAN": {"on_each_member's_sign": {"agree": 11, "disagree": 2}, "on_each_pair's_order": {"agree": 72, "disagree": 0, "too_close_to_tell": 6}, "mean_difference": -0.55, "mean_absolute_difference_as_percent_of_the_mean_size": 55.7, "mean_absolute_difference_in_changes_between_members_as_percent_of_their_mean_size": 9.9}}}]}